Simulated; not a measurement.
{"material": "Hf in Ta at 800 K", "family": "solutes at the grain boundaries of liners, plugs and other chip metals", "design": {"metal": "Ta", "solute": "Hf", "kelvin": 800}, "subject": "A solute's segregation to high-angle grain boundaries of a metal", "method": "The DFT code: r²SCAN with PAW at 420 eV and Gaussian smearing of 0.2 eV, extrapolated to none, with spin where the host is Co, and a starting spin on solutes that may keep one. One solute lies in a crystal of 96 to 128 atoms, or at one of three high-angle boundaries in a periodic bicrystal of 80 to 112. The learned potential PET-OMat (or PET-MAD, for Ti, and for O and F in Co, Mo and W) picks up to four sites at each, and DFT relaxes them. The boundaries' widths, the harmonic vibrations and the thermal expansion come from such a potential. White and Coghlan's isotherm combines the sites. Each energy is corrected, from DFT's stress, for the strain that the cell would release if the grain could swell or the boundary widen. The boundary's stiffness is the potential's.", "check_against_measurements": {"summary": "No usable free energy of one solute was found measured in any of these metals, so the checks are on others. On fourteen pairs in Cu, Ni, Al, Pt and Nb, the change between two solutes was 0.28 eV off, against 0.46 for predicting no change, and on ten in Fe it was 0.55 against 0.35, mostly since P and S were 1.1 and 0.7 eV too strong, with nearly every large change in the right direction. The measured values were about 0.6 of ours, so the error grows with the strength. Four pairs in hcp metals were checked, which is too few for a verdict. Ca and Y in Mg (−0.37 and −0.25 eV) were near the −0.32 and −0.27 that we derived from single boundaries' profiles (Mouhib 2024, whose own value from the peak is about −0.16, and Robson 2016). Co and Cr in Zr were too strong by 1.2 and 0.5 eV, against tracer diffusion's −0.07 and 0 (Corvalán Moya 2007), and the cause is unchecked. In an as-grown Ru film, which needn't be at equilibrium, one impurity that segregates in our calculation wasn't enriched at the boundaries (Wang and co-workers). Nothing checks the deepest site or the added volume, and the clean boundaries' energies, which the reports print, failed a check against hot metals, by threefold in W and Mo.", "properties": {"free energy of segregation to the boundaries": {"bar": "unchecked", "least_change_taken_as_resolved": "0.7 eV"}}, "failed": {"a clean boundary's energy": "an error in a change of 0.60 in the logarithm, against a bar of 0.30 and 0.50 for predicting no change"}}, "limits": "Three ordered boundaries stand for a polycrystal's. The sites fill independently, so solutes neither attract nor repel one another, beyond their own images 5 to 10 Å away. Whether the solute would dissolve or precipitate isn't tested. A site is set aside if the boundary rebuilds around it and stays so without the solute. In the small cell one grain can slide about 1 Å towards a solute. Such sites are kept, and their number is rough. A solute with no preference comes out near −0.05 eV, since the sites that are counted can make several monolayers. The boundaries in Ti, hcp Co and Au include twins or other boundaries of low energy, since some that are more general rebuild in the potential. r²SCAN in the DFT code gives hcp Co a fault of −75 mJ/m², against a measured 27 (Korner 1983), and magnetises Pd, which is held nonmagnetic here. The causes are unchecked. A solute with spin starts from one state in each cell, and no lower one is sought. In test cells of non-magnetic metals, of which only Cu's had a grain boundary, other starts lowered none by more than 0.13 eV, except Co in Au (0.7 eV). At the twist boundaries of Ti and hcp Co, the k-mesh lacks some of the cell's symmetry along its long axis, which the DFT code may warn of. The effect wasn't measured.", "values": [{"property": "volume that one dissolved atom adds", "value": 3.431, "unit": "Å³"}, {"property": "free energy of segregation to the boundaries", "value": -0.517, "unit": "eV"}, {"property": "segregation energy at the deepest site that was calculated", "value": -0.661, "unit": "eV"}], "free_energy_of_segregation_eV_by_kelvin": {"400": -0.557, "500": -0.544, "600": -0.533, "700": -0.524, "800": -0.517, "900": -0.511}, "report": "Ta is bcc here, with a = 3.305 Å and a bulk modulus of 202 GPa.\nIn the grain, Hf (in place of one Ta, 14 neighbours at 2.92–3.30 Å and the next at 4.68) changes the volume by +3.43 Å³, or +19% of one Ta atom's. The learned potential PET-OMat relaxed that cell, and r²SCAN relaxed it further.\nThe energy to move one Hf from the grain to each site, without vibrations, so that a negative one attracts it. The learned potential PET-OMat picked and first relaxed these sites, and r²SCAN in the DFT code relaxed them further wherever its forces asked for that. A site's number names a place in that clean boundary, and is the same for every solute in this metal. Its count can take in other sites that are nearly alike.\n  Σ11(332) tilt, clean 1.24 J/m² at 0 K:\n    -0.57 eV, counted as 7.8 sites/nm² (in place of one Ta, with the grains slid, 16 neighbours at 2.88–3.83 Å and the next at 4.49)\n    -0.10 eV, counted as 15.6 sites/nm² (in place of one Ta, 0.0 Å from site 1, with like sites only 3.05 Å apart, 12 neighbours at 2.68–3.23 Å and the next at 4.33)\n  Σ5(310) tilt, clean 1.55 J/m² at 0 K:\n    -0.63 eV, counted as 11.6 sites/nm² (in place of one Ta, 0.1 Å from site 1, with like sites only 2.94 Å apart, 7 neighbours at 2.71–3.08 Å and the next at 3.35)\n    -0.42 eV, counted as 11.6 sites/nm² (in place of one Ta, 0.3 Å from site 2, 13 neighbours at 2.71–3.48 Å and the next at 4.23)\n    -0.34 eV, counted as 11.6 sites/nm² (in place of one Ta, 0.2 Å from site 3, 14 neighbours at 2.86–3.62 Å and the next at 4.27)\n  Σ5(210) tilt, clean 1.50 J/m² at 0 K:\n    -0.66 eV, counted as 4.1 sites/nm² (in place of one Ta, 0.0 Å from site 1, 16 neighbours at 2.93–3.77 Å and the next at 4.88)\n    -0.46 eV, counted as 8.2 sites/nm² (in place of one Ta, 0.2 Å from site 3, with like sites only 2.63 Å apart, 12 neighbours at 2.70–3.39 Å and the next at 4.13)\n    -0.44 eV, counted as 8.2 sites/nm² (in place of one Ta, 0.1 Å from site 5, 14 neighbours at 2.91–3.52 Å and the next at 4.45)\nTo the three boundaries together, at 800 K and a quarter of a monolayer, the free energy of segregation is -0.52 eV. It would be -0.58 without the vibrations and thermal expansion, which are the learned potential's, on the structures that it relaxed.", "cells": [{"cell": "clean grain", "k_mesh": [4, 4, 4], "energy_eV": -1272872.4726593425, "stress_GPa": [[-0.051, 0.0, -0.0], [0.0, -0.051, 0.0], [-0.0, 0.0, -0.051]], "total_site_moment_bohr_magnetons": 0.0, "start_made_by": "the ideal lattice", "start_angstrom": {"symbols": ["Ta", "Ta", "Ta", "Ta", "Ta", "Ta", "Ta", "Ta", "Ta", "Ta", "Ta", "Ta", "Ta", "Ta", "Ta", "Ta", "Ta", "Ta", "Ta", "Ta", "Ta", "Ta", "Ta", "Ta", "Ta", "Ta", "Ta", "Ta", "Ta", "Ta", "Ta", "Ta", "Ta", "Ta", "Ta", "Ta", "Ta", "Ta", "Ta", "Ta", "Ta", "Ta", "Ta", "Ta", "Ta", "Ta", "Ta", "Ta", "Ta", "Ta", "Ta", "Ta", "Ta", "Ta", "Ta", "Ta", "Ta", "Ta", "Ta", "Ta", "Ta", "Ta", "Ta", "Ta", "Ta", "Ta", "Ta", "Ta", "Ta", "Ta", "Ta", "Ta", "Ta", "Ta", "Ta", "Ta", "Ta", "Ta", "Ta", "Ta", "Ta", "Ta", "Ta", "Ta", "Ta", "Ta", "Ta", "Ta", "Ta", "Ta", "Ta", "Ta", "Ta", "Ta", "Ta", "Ta", "Ta", "Ta", "Ta", "Ta", "Ta", "Ta", "Ta", "Ta", "Ta", "Ta", "Ta", "Ta", "Ta", "Ta", "Ta", "Ta", "Ta", "Ta", "Ta", "Ta", "Ta", "Ta", "Ta", "Ta", "Ta", "Ta", "Ta", "Ta", "Ta", "Ta", "Ta", "Ta"], "cell": [[13.2208, 0.0, 0.0], [0.0, 13.2208, 0.0], [0.0, 0.0, 13.2208]], "positions": [[0.0, 0.0, 0.0], [1.6526, 1.6526, 1.6526], [0.0, 0.0, 3.3052], [1.6526, 1.6526, 4.9578], [0.0, 0.0, 6.6104], [1.6526, 1.6526, 8.263], [0.0, 0.0, 9.9156], [1.6526, 1.6526, 11.5682], [0.0, 3.3052, 0.0], [1.6526, 4.9578, 1.6526], [0.0, 3.3052, 3.3052], [1.6526, 4.9578, 4.9578], [0.0, 3.3052, 6.6104], [1.6526, 4.9578, 8.263], [0.0, 3.3052, 9.9156], [1.6526, 4.9578, 11.5682], [0.0, 6.6104, 0.0], [1.6526, 8.263, 1.6526], [0.0, 6.6104, 3.3052], [1.6526, 8.263, 4.9578], [0.0, 6.6104, 6.6104], [1.6526, 8.263, 8.263], [0.0, 6.6104, 9.9156], [1.6526, 8.263, 11.5682], [0.0, 9.9156, 0.0], [1.6526, 11.5682, 1.6526], [0.0, 9.9156, 3.3052], [1.6526, 11.5682, 4.9578], [0.0, 9.9156, 6.6104], [1.6526, 11.5682, 8.263], [0.0, 9.9156, 9.9156], [1.6526, 11.5682, 11.5682], [3.3052, 0.0, 0.0], [4.9578, 1.6526, 1.6526], [3.3052, 0.0, 3.3052], [4.9578, 1.6526, 4.9578], [3.3052, 0.0, 6.6104], [4.9578, 1.6526, 8.263], [3.3052, 0.0, 9.9156], [4.9578, 1.6526, 11.5682], [3.3052, 3.3052, 0.0], [4.9578, 4.9578, 1.6526], [3.3052, 3.3052, 3.3052], [4.9578, 4.9578, 4.9578], [3.3052, 3.3052, 6.6104], [4.9578, 4.9578, 8.263], [3.3052, 3.3052, 9.9156], [4.9578, 4.9578, 11.5682], [3.3052, 6.6104, 0.0], [4.9578, 8.263, 1.6526], [3.3052, 6.6104, 3.3052], [4.9578, 8.263, 4.9578], [3.3052, 6.6104, 6.6104], [4.9578, 8.263, 8.263], [3.3052, 6.6104, 9.9156], [4.9578, 8.263, 11.5682], [3.3052, 9.9156, 0.0], [4.9578, 11.5682, 1.6526], [3.3052, 9.9156, 3.3052], [4.9578, 11.5682, 4.9578], [3.3052, 9.9156, 6.6104], [4.9578, 11.5682, 8.263], [3.3052, 9.9156, 9.9156], [4.9578, 11.5682, 11.5682], [6.6104, 0.0, 0.0], [8.263, 1.6526, 1.6526], [6.6104, 0.0, 3.3052], [8.263, 1.6526, 4.9578], [6.6104, 0.0, 6.6104], [8.263, 1.6526, 8.263], [6.6104, 0.0, 9.9156], [8.263, 1.6526, 11.5682], [6.6104, 3.3052, 0.0], [8.263, 4.9578, 1.6526], [6.6104, 3.3052, 3.3052], [8.263, 4.9578, 4.9578], [6.6104, 3.3052, 6.6104], [8.263, 4.9578, 8.263], [6.6104, 3.3052, 9.9156], [8.263, 4.9578, 11.5682], [6.6104, 6.6104, 0.0], [8.263, 8.263, 1.6526], [6.6104, 6.6104, 3.3052], [8.263, 8.263, 4.9578], [6.6104, 6.6104, 6.6104], [8.263, 8.263, 8.263], [6.6104, 6.6104, 9.9156], [8.263, 8.263, 11.5682], [6.6104, 9.9156, 0.0], [8.263, 11.5682, 1.6526], [6.6104, 9.9156, 3.3052], [8.263, 11.5682, 4.9578], [6.6104, 9.9156, 6.6104], [8.263, 11.5682, 8.263], [6.6104, 9.9156, 9.9156], [8.263, 11.5682, 11.5682], [9.9156, 0.0, 0.0], [11.5682, 1.6526, 1.6526], [9.9156, 0.0, 3.3052], [11.5682, 1.6526, 4.9578], [9.9156, 0.0, 6.6104], [11.5682, 1.6526, 8.263], [9.9156, 0.0, 9.9156], [11.5682, 1.6526, 11.5682], [9.9156, 3.3052, 0.0], [11.5682, 4.9578, 1.6526], [9.9156, 3.3052, 3.3052], [11.5682, 4.9578, 4.9578], [9.9156, 3.3052, 6.6104], [11.5682, 4.9578, 8.263], [9.9156, 3.3052, 9.9156], [11.5682, 4.9578, 11.5682], [9.9156, 6.6104, 0.0], [11.5682, 8.263, 1.6526], [9.9156, 6.6104, 3.3052], [11.5682, 8.263, 4.9578], [9.9156, 6.6104, 6.6104], [11.5682, 8.263, 8.263], [9.9156, 6.6104, 9.9156], [11.5682, 8.263, 11.5682], [9.9156, 9.9156, 0.0], [11.5682, 11.5682, 1.6526], [9.9156, 9.9156, 3.3052], [11.5682, 11.5682, 4.9578], [9.9156, 9.9156, 6.6104], [11.5682, 11.5682, 8.263], [9.9156, 9.9156, 9.9156], [11.5682, 11.5682, 11.5682]]}, "relaxed_by_dft_angstrom": {"symbols": ["Ta", "Ta", "Ta", "Ta", "Ta", "Ta", "Ta", "Ta", "Ta", "Ta", "Ta", "Ta", "Ta", "Ta", "Ta", "Ta", "Ta", "Ta", "Ta", "Ta", "Ta", "Ta", "Ta", "Ta", "Ta", "Ta", "Ta", "Ta", "Ta", "Ta", "Ta", "Ta", "Ta", "Ta", "Ta", "Ta", "Ta", "Ta", "Ta", "Ta", "Ta", "Ta", "Ta", "Ta", "Ta", "Ta", "Ta", "Ta", "Ta", "Ta", "Ta", "Ta", "Ta", "Ta", "Ta", "Ta", "Ta", "Ta", "Ta", "Ta", "Ta", "Ta", "Ta", "Ta", "Ta", "Ta", "Ta", "Ta", "Ta", "Ta", "Ta", "Ta", "Ta", "Ta", "Ta", "Ta", "Ta", "Ta", "Ta", "Ta", "Ta", "Ta", "Ta", "Ta", "Ta", "Ta", "Ta", "Ta", "Ta", "Ta", "Ta", "Ta", "Ta", "Ta", "Ta", "Ta", "Ta", "Ta", "Ta", "Ta", "Ta", "Ta", "Ta", "Ta", "Ta", "Ta", "Ta", "Ta", "Ta", "Ta", "Ta", "Ta", "Ta", "Ta", "Ta", "Ta", "Ta", "Ta", "Ta", "Ta", "Ta", "Ta", "Ta", "Ta", "Ta", "Ta", "Ta", "Ta"], "cell": [[13.2208, 0.0, 0.0], [0.0, 13.2208, 0.0], [0.0, 0.0, 13.2208]], "positions": [[-0.0, -0.0, -0.0], [1.6526, 1.6526, 1.6526], [-0.0, -0.0, 3.3052], [1.6526, 1.6526, 4.9578], [-0.0, -0.0, 6.6104], [1.6526, 1.6526, 8.263], [-0.0, -0.0, 9.9156], [1.6526, 1.6526, 11.5682], [-0.0, 3.3052, -0.0], [1.6526, 4.9578, 1.6526], [-0.0, 3.3052, 3.3052], [1.6526, 4.9578, 4.9578], [-0.0, 3.3052, 6.6104], [1.6526, 4.9578, 8.263], [-0.0, 3.3052, 9.9156], [1.6526, 4.9578, 11.5682], [-0.0, 6.6104, -0.0], [1.6526, 8.263, 1.6526], [-0.0, 6.6104, 3.3052], [1.6526, 8.263, 4.9578], [-0.0, 6.6104, 6.6104], [1.6526, 8.263, 8.263], [-0.0, 6.6104, 9.9156], [1.6526, 8.263, 11.5682], [-0.0, 9.9156, -0.0], [1.6526, 11.5682, 1.6526], [-0.0, 9.9156, 3.3052], [1.6526, 11.5682, 4.9578], [-0.0, 9.9156, 6.6104], [1.6526, 11.5682, 8.263], [-0.0, 9.9156, 9.9156], [1.6526, 11.5682, 11.5682], [3.3052, -0.0, -0.0], [4.9578, 1.6526, 1.6526], [3.3052, -0.0, 3.3052], [4.9578, 1.6526, 4.9578], [3.3052, -0.0, 6.6104], [4.9578, 1.6526, 8.263], [3.3052, -0.0, 9.9156], [4.9578, 1.6526, 11.5682], [3.3052, 3.3052, -0.0], [4.9578, 4.9578, 1.6526], [3.3052, 3.3052, 3.3052], [4.9578, 4.9578, 4.9578], [3.3052, 3.3052, 6.6104], [4.9578, 4.9578, 8.263], [3.3052, 3.3052, 9.9156], [4.9578, 4.9578, 11.5682], [3.3052, 6.6104, -0.0], [4.9578, 8.263, 1.6526], [3.3052, 6.6104, 3.3052], [4.9578, 8.263, 4.9578], [3.3052, 6.6104, 6.6104], [4.9578, 8.263, 8.263], [3.3052, 6.6104, 9.9156], [4.9578, 8.263, 11.5682], [3.3052, 9.9156, -0.0], [4.9578, 11.5682, 1.6526], [3.3052, 9.9156, 3.3052], [4.9578, 11.5682, 4.9578], [3.3052, 9.9156, 6.6104], [4.9578, 11.5682, 8.263], [3.3052, 9.9156, 9.9156], [4.9578, 11.5682, 11.5682], [6.6104, -0.0, -0.0], [8.263, 1.6526, 1.6526], [6.6104, -0.0, 3.3052], [8.263, 1.6526, 4.9578], [6.6104, -0.0, 6.6104], [8.263, 1.6526, 8.263], [6.6104, -0.0, 9.9156], [8.263, 1.6526, 11.5682], [6.6104, 3.3052, -0.0], [8.263, 4.9578, 1.6526], [6.6104, 3.3052, 3.3052], [8.263, 4.9578, 4.9578], [6.6104, 3.3052, 6.6104], [8.263, 4.9578, 8.263], [6.6104, 3.3052, 9.9156], [8.263, 4.9578, 11.5682], [6.6104, 6.6104, -0.0], [8.263, 8.263, 1.6526], [6.6104, 6.6104, 3.3052], [8.263, 8.263, 4.9578], [6.6104, 6.6104, 6.6104], [8.263, 8.263, 8.263], [6.6104, 6.6104, 9.9156], [8.263, 8.263, 11.5682], [6.6104, 9.9156, -0.0], [8.263, 11.5682, 1.6526], [6.6104, 9.9156, 3.3052], [8.263, 11.5682, 4.9578], [6.6104, 9.9156, 6.6104], [8.263, 11.5682, 8.263], [6.6104, 9.9156, 9.9156], [8.263, 11.5682, 11.5682], [9.9156, -0.0, -0.0], [11.5682, 1.6526, 1.6526], [9.9156, -0.0, 3.3052], [11.5682, 1.6526, 4.9578], [9.9156, -0.0, 6.6104], [11.5682, 1.6526, 8.263], [9.9156, -0.0, 9.9156], [11.5682, 1.6526, 11.5682], [9.9156, 3.3052, -0.0], [11.5682, 4.9578, 1.6526], [9.9156, 3.3052, 3.3052], [11.5682, 4.9578, 4.9578], [9.9156, 3.3052, 6.6104], [11.5682, 4.9578, 8.263], [9.9156, 3.3052, 9.9156], [11.5682, 4.9578, 11.5682], [9.9156, 6.6104, -0.0], [11.5682, 8.263, 1.6526], [9.9156, 6.6104, 3.3052], [11.5682, 8.263, 4.9578], [9.9156, 6.6104, 6.6104], [11.5682, 8.263, 8.263], [9.9156, 6.6104, 9.9156], [11.5682, 8.263, 11.5682], [9.9156, 9.9156, -0.0], [11.5682, 11.5682, 1.6526], [9.9156, 9.9156, 3.3052], [11.5682, 11.5682, 4.9578], [9.9156, 9.9156, 6.6104], [11.5682, 11.5682, 8.263], [9.9156, 9.9156, 9.9156], [11.5682, 11.5682, 11.5682]]}}, {"cell": "grain with one Hf", "site": "in place of one Ta, 14 neighbours at 2.92–3.30 Å and the next at 4.68", "energy_from_the_grain_eV": 0.0, "k_mesh": [4, 4, 4], "energy_eV": -1278660.7608362248, "stress_GPa": [[-0.3514, -0.0, -0.0], [-0.0, -0.3514, -0.0], [-0.0, -0.0, -0.3514]], "total_site_moment_bohr_magnetons": 0.0, "start_made_by": "relaxation in the learned potential PET-OMat", "start_angstrom": {"symbols": ["Hf", "Ta", "Ta", "Ta", "Ta", "Ta", "Ta", "Ta", "Ta", "Ta", "Ta", "Ta", "Ta", "Ta", "Ta", "Ta", "Ta", "Ta", "Ta", "Ta", "Ta", "Ta", "Ta", "Ta", "Ta", "Ta", "Ta", "Ta", "Ta", "Ta", "Ta", "Ta", "Ta", "Ta", "Ta", "Ta", "Ta", "Ta", "Ta", "Ta", "Ta", "Ta", "Ta", "Ta", "Ta", "Ta", "Ta", "Ta", "Ta", "Ta", "Ta", "Ta", "Ta", "Ta", "Ta", "Ta", "Ta", "Ta", "Ta", "Ta", "Ta", "Ta", "Ta", "Ta", "Ta", "Ta", "Ta", "Ta", "Ta", "Ta", "Ta", "Ta", "Ta", "Ta", "Ta", "Ta", "Ta", "Ta", "Ta", "Ta", "Ta", "Ta", "Ta", "Ta", "Ta", "Ta", "Ta", "Ta", "Ta", "Ta", "Ta", "Ta", "Ta", "Ta", "Ta", "Ta", "Ta", "Ta", "Ta", "Ta", "Ta", "Ta", "Ta", "Ta", "Ta", "Ta", "Ta", "Ta", "Ta", "Ta", "Ta", "Ta", "Ta", "Ta", "Ta", "Ta", "Ta", "Ta", "Ta", "Ta", "Ta", "Ta", "Ta", "Ta", "Ta", "Ta", "Ta", "Ta"], "cell": [[13.2208, 0.0, 0.0], [0.0, 13.2208, 0.0], [0.0, 0.0, 13.2208]], "positions": [[0.000457, 0.001355, 0.004553], [1.687676, 1.688574, 1.691771], [0.000457, 0.001355, 3.292834], [1.650385, 1.651283, 4.964964], [0.000457, 0.001355, 6.614953], [1.650385, 1.651283, 8.264941], [0.000457, 0.001355, 9.937072], [1.687676, 1.688574, 11.538134], [0.000457, 3.289636, 0.004553], [1.650385, 4.961767, 1.65448], [0.000457, 3.313886, 3.317083], [1.652697, 4.960664, 4.963861], [0.000457, 3.308814, 6.614953], [1.652697, 4.960664, 8.266044], [0.000457, 3.313886, 9.912822], [1.650385, 4.961767, 11.575425], [0.000457, 6.611755, 0.004553], [1.650385, 8.261744, 1.65448], [0.000457, 6.611755, 3.312011], [1.652697, 8.262847, 4.963861], [0.000457, 6.611755, 6.614953], [1.652697, 8.262847, 8.266044], [0.000457, 6.611755, 9.917894], [1.650385, 8.261744, 11.575425], [0.000457, 9.933875, 0.004553], [1.687676, 11.534937, 1.691771], [0.000457, 9.909625, 3.317083], [1.650385, 11.572228, 4.964964], [0.000457, 9.914697, 6.614953], [1.650385, 11.572228, 8.264941], [0.000457, 9.909625, 9.912822], [1.687676, 11.534937, 11.538134], [3.288738, 0.001355, 0.004553], [4.960869, 1.651283, 1.65448], [3.312988, 0.001355, 3.317083], [4.959766, 1.653595, 4.963861], [3.307916, 0.001355, 6.614953], [4.959766, 1.653595, 8.266044], [3.312988, 0.001355, 9.912822], [4.960869, 1.651283, 11.575425], [3.312988, 3.313886, 0.004553], [4.959766, 4.960664, 1.656793], [3.313242, 3.31414, 3.317337], [4.958706, 4.959604, 4.962802], [3.305236, 3.306134, 6.614953], [4.958706, 4.959604, 8.267104], [3.313242, 3.31414, 9.912568], [4.959766, 4.960664, 11.573113], [3.307916, 6.611755, 0.004553], [4.959766, 8.262847, 1.656793], [3.305236, 6.611755, 3.309331], [4.958706, 8.263906, 4.962802], [3.304377, 6.611755, 6.614953], [4.958706, 8.263906, 8.267104], [3.305236, 6.611755, 9.920575], [4.959766, 8.262847, 11.573113], [3.312988, 9.909625, 0.004553], [4.960869, 11.572228, 1.65448], [3.313242, 9.909371, 3.317337], [4.959766, 11.569916, 4.963861], [3.305236, 9.917377, 6.614953], [4.959766, 11.569916, 8.266044], [3.313242, 9.909371, 9.912568], [4.960869, 11.572228, 11.575425], [6.610857, 0.001355, 0.004553], [8.260846, 1.651283, 1.65448], [6.610857, 0.001355, 3.312011], [8.261949, 1.653595, 4.963861], [6.610857, 0.001355, 6.614953], [8.261949, 1.653595, 8.266044], [6.610857, 0.001355, 9.917894], [8.260846, 1.651283, 11.575425], [6.610857, 3.308814, 0.004553], [8.261949, 4.960664, 1.656793], [6.610857, 3.306134, 3.309331], [8.263008, 4.959604, 4.962802], [6.610857, 3.305275, 6.614953], [8.263008, 4.959604, 8.267104], [6.610857, 3.306134, 9.920575], [8.261949, 4.960664, 11.573113], [6.610857, 6.611755, 0.004553], [8.261949, 8.262847, 1.656793], [6.610857, 6.611755, 3.308473], [8.263008, 8.263906, 4.962802], [6.610857, 6.611755, 6.614953], [8.263008, 8.263906, 8.267104], [6.610857, 6.611755, 9.921433], [8.261949, 8.262847, 11.573113], [6.610857, 9.914697, 0.004553], [8.260846, 11.572228, 1.65448], [6.610857, 9.917377, 3.309331], [8.261949, 11.569916, 4.963861], [6.610857, 9.918235, 6.614953], [8.261949, 11.569916, 8.266044], [6.610857, 9.917377, 9.920575], [8.260846, 11.572228, 11.575425], [9.932976, 0.001355, 0.004553], [11.534039, 1.688574, 1.691771], [9.908727, 0.001355, 3.317083], [11.57133, 1.651283, 4.964964], [9.913799, 0.001355, 6.614953], [11.57133, 1.651283, 8.264941], [9.908727, 0.001355, 9.912822], [11.534039, 1.688574, 11.538134], [9.908727, 3.313886, 0.004553], [11.57133, 4.961767, 1.65448], [9.908473, 3.31414, 3.317337], [11.569017, 4.960664, 4.963861], [9.916479, 3.306134, 6.614953], [11.569017, 4.960664, 8.266044], [9.908473, 3.31414, 9.912568], [11.57133, 4.961767, 11.575425], [9.913799, 6.611755, 0.004553], [11.57133, 8.261744, 1.65448], [9.916479, 6.611755, 3.309331], [11.569017, 8.262847, 4.963861], [9.917337, 6.611755, 6.614953], [11.569017, 8.262847, 8.266044], [9.916479, 6.611755, 9.920575], [11.57133, 8.261744, 11.575425], [9.908727, 9.909625, 0.004553], [11.534039, 11.534937, 1.691771], [9.908473, 9.909371, 3.317337], [11.57133, 11.572228, 4.964964], [9.916479, 9.917377, 6.614953], [11.57133, 11.572228, 8.264941], [9.908473, 9.909371, 9.912568], [11.534039, 11.534937, 11.538134]]}, "relaxed_by_dft_angstrom": {"symbols": ["Hf", "Ta", "Ta", "Ta", "Ta", "Ta", "Ta", "Ta", "Ta", "Ta", "Ta", "Ta", "Ta", "Ta", "Ta", "Ta", "Ta", "Ta", "Ta", "Ta", "Ta", "Ta", "Ta", "Ta", "Ta", "Ta", "Ta", "Ta", "Ta", "Ta", "Ta", "Ta", "Ta", "Ta", "Ta", "Ta", "Ta", "Ta", "Ta", "Ta", "Ta", "Ta", "Ta", "Ta", "Ta", "Ta", "Ta", "Ta", "Ta", "Ta", "Ta", "Ta", "Ta", "Ta", "Ta", "Ta", "Ta", "Ta", "Ta", "Ta", "Ta", "Ta", "Ta", "Ta", "Ta", "Ta", "Ta", "Ta", "Ta", "Ta", "Ta", "Ta", "Ta", "Ta", "Ta", "Ta", "Ta", "Ta", "Ta", "Ta", "Ta", "Ta", "Ta", "Ta", "Ta", "Ta", "Ta", "Ta", "Ta", "Ta", "Ta", "Ta", "Ta", "Ta", "Ta", "Ta", "Ta", "Ta", "Ta", "Ta", "Ta", "Ta", "Ta", "Ta", "Ta", "Ta", "Ta", "Ta", "Ta", "Ta", "Ta", "Ta", "Ta", "Ta", "Ta", "Ta", "Ta", "Ta", "Ta", "Ta", "Ta", "Ta", "Ta", "Ta", "Ta", "Ta", "Ta", "Ta"], "cell": [[13.2208, 0.0, 0.0], [0.0, 13.2208, 0.0], [0.0, 0.0, 13.2208]], "positions": [[0.000457, 0.001355, 0.004553], [1.685158, 1.686056, 1.689253], [0.000457, 0.001355, 3.3033], [1.653355, 1.654253, 4.965729], [0.000457, 0.001355, 6.614953], [1.653355, 1.654253, 8.264176], [0.000457, 0.001355, 9.926606], [1.685158, 1.686056, 11.540653], [0.000457, 3.300102, 0.004553], [1.653355, 4.962532, 1.65745], [0.000457, 3.312121, 3.315319], [1.650994, 4.961293, 4.964491], [0.000457, 3.307994, 6.614953], [1.650994, 4.961293, 8.265415], [0.000457, 3.312121, 9.914587], [1.653355, 4.962532, 11.572455], [0.000457, 6.611755, 0.004553], [1.653355, 8.260979, 1.65745], [0.000457, 6.611755, 3.311192], [1.650994, 8.262217, 4.964491], [0.000457, 6.611755, 6.614953], [1.650994, 8.262217, 8.265415], [0.000457, 6.611755, 9.918714], [1.653355, 8.260979, 11.572455], [0.000457, 9.923408, 0.004553], [1.685158, 11.537455, 1.689253], [0.000457, 9.911389, 3.315319], [1.653355, 11.569258, 4.965729], [0.000457, 9.915516, 6.614953], [1.653355, 11.569258, 8.264176], [0.000457, 9.911389, 9.914587], [1.685158, 11.537455, 11.540653], [3.299204, 0.001355, 0.004553], [4.961634, 1.654253, 1.65745], [3.311223, 0.001355, 3.315319], [4.960395, 1.651892, 4.964491], [3.307096, 0.001355, 6.614953], [4.960395, 1.651892, 8.265415], [3.311223, 0.001355, 9.914587], [4.961634, 1.654253, 11.572455], [3.311223, 3.312121, 0.004553], [4.960395, 4.961293, 1.655089], [3.313502, 3.3144, 3.317597], [4.957332, 4.95823, 4.961427], [3.305673, 3.306571, 6.614953], [4.957332, 4.95823, 8.268478], [3.313502, 3.3144, 9.912308], [4.960395, 4.961293, 11.574816], [3.307096, 6.611755, 0.004553], [4.960395, 8.262217, 1.655089], [3.305673, 6.611755, 3.309769], [4.957332, 8.265281, 4.961427], [3.311146, 6.611755, 6.614953], [4.957332, 8.265281, 8.268478], [3.305673, 6.611755, 9.920137], [4.960395, 8.262217, 11.574816], [3.311223, 9.911389, 0.004553], [4.961634, 11.569258, 1.65745], [3.313502, 9.909111, 3.317597], [4.960395, 11.571619, 4.964491], [3.305673, 9.91694, 6.614953], [4.960395, 11.571619, 8.265415], [3.313502, 9.909111, 9.912308], [4.961634, 11.569258, 11.572455], [6.610857, 0.001355, 0.004553], [8.260081, 1.654253, 1.65745], [6.610857, 0.001355, 3.311192], [8.261319, 1.651892, 4.964491], [6.610857, 0.001355, 6.614953], [8.261319, 1.651892, 8.265415], [6.610857, 0.001355, 9.918714], [8.260081, 1.654253, 11.572455], [6.610857, 3.307994, 0.004553], [8.261319, 4.961293, 1.655089], [6.610857, 3.306571, 3.309769], [8.264383, 4.95823, 4.961427], [6.610857, 3.312044, 6.614953], [8.264383, 4.95823, 8.268478], [6.610857, 3.306571, 9.920137], [8.261319, 4.961293, 11.574816], [6.610857, 6.611755, 0.004553], [8.261319, 8.262217, 1.655089], [6.610857, 6.611755, 3.315242], [8.264383, 8.265281, 4.961427], [6.610857, 6.611755, 6.614953], [8.264383, 8.265281, 8.268478], [6.610857, 6.611755, 9.914664], [8.261319, 8.262217, 11.574816], [6.610857, 9.915516, 0.004553], [8.260081, 11.569258, 1.65745], [6.610857, 9.91694, 3.309769], [8.261319, 11.571619, 4.964491], [6.610857, 9.911466, 6.614953], [8.261319, 11.571619, 8.265415], [6.610857, 9.91694, 9.920137], [8.260081, 11.569258, 11.572455], [9.92251, 0.001355, 0.004553], [11.536557, 1.686056, 1.689253], [9.910491, 0.001355, 3.315319], [11.56836, 1.654253, 4.965729], [9.914618, 0.001355, 6.614953], [11.56836, 1.654253, 8.264176], [9.910491, 0.001355, 9.914587], [11.536557, 1.686056, 11.540653], [9.910491, 3.312121, 0.004553], [11.56836, 4.962532, 1.65745], [9.908213, 3.3144, 3.317597], [11.570721, 4.961293, 4.964491], [9.916042, 3.306571, 6.614953], [11.570721, 4.961293, 8.265415], [9.908213, 3.3144, 9.912308], [11.56836, 4.962532, 11.572455], [9.914618, 6.611755, 0.004553], [11.56836, 8.260979, 1.65745], [9.916042, 6.611755, 3.309769], [11.570721, 8.262217, 4.964491], [9.910568, 6.611755, 6.614953], [11.570721, 8.262217, 8.265415], [9.916042, 6.611755, 9.920137], [11.56836, 8.260979, 11.572455], [9.910491, 9.911389, 0.004553], [11.536557, 11.537455, 1.689253], [9.908213, 9.909111, 3.317597], [11.56836, 11.569258, 4.965729], [9.916042, 9.91694, 6.614953], [11.56836, 11.569258, 8.264176], [9.908213, 9.909111, 9.912308], [11.536557, 11.537455, 11.540653]]}}, {"cell": "clean Σ11(332) tilt boundary", "k_mesh": [4, 6, 1], "energy_eV": -795537.3763485311, "stress_GPa": [[-1.1712, 0.0, -0.0], [0.0, -0.2354, -0.0], [-0.0, -0.0, 0.5971]], "total_site_moment_bohr_magnetons": 0.0, "start_made_by": "relaxation in the learned potential PET-OMat", "start_angstrom": {"symbols": ["Ta", "Ta", "Ta", "Ta", "Ta", "Ta", "Ta", "Ta", "Ta", "Ta", "Ta", "Ta", "Ta", "Ta", "Ta", "Ta", "Ta", "Ta", "Ta", "Ta", "Ta", "Ta", "Ta", "Ta", "Ta", "Ta", "Ta", "Ta", "Ta", "Ta", "Ta", "Ta", "Ta", "Ta", "Ta", "Ta", "Ta", "Ta", "Ta", "Ta", "Ta", "Ta", "Ta", "Ta", "Ta", "Ta", "Ta", "Ta", "Ta", "Ta", "Ta", "Ta", "Ta", "Ta", "Ta", "Ta", "Ta", "Ta", "Ta", "Ta", "Ta", "Ta", "Ta", "Ta", "Ta", "Ta", "Ta", "Ta", "Ta", "Ta", "Ta", "Ta", "Ta", "Ta", "Ta", "Ta", "Ta", "Ta", "Ta", "Ta"], "cell": [[9.348517, -0.0, 0.0], [0.0, 5.481054, 0.0], [0.0, 0.0, 28.438871]], "positions": [[5.85317, 3.288017, 21.998238], [8.190299, 1.697845, 22.157247], [5.85317, 0.303761, 23.309575], [8.190299, 4.204985, 23.75922], [5.85317, 2.772866, 24.645534], [8.190299, 1.244891, 25.220324], [5.85317, 5.255271, 26.006333], [8.190299, 3.755041, 26.669525], [5.85317, 2.259734, 27.398179], [8.190299, 0.774273, 28.089296], [1.178911, 4.753083, 0.368578], [3.51604, 3.267622, 1.059695], [1.178911, 1.772315, 1.788349], [3.51604, 0.272085, 2.45154], [1.178911, 4.282465, 3.23755], [3.51604, 2.75449, 3.81234], [1.178911, 1.322371, 4.698653], [3.51604, 5.223596, 5.148298], [1.178911, 3.829511, 6.300626], [3.51604, 2.239339, 6.459635], [5.85317, 0.54749, 20.679071], [3.51604, 4.438372, 20.520062], [5.85317, 3.044288, 19.367734], [3.51604, 1.464458, 18.918089], [5.85317, 0.032339, 18.031776], [3.51604, 3.985418, 17.456985], [5.85317, 2.514744, 16.670976], [3.51604, 1.014514, 16.007784], [5.85317, 5.000261, 15.27913], [3.51604, 3.5148, 14.588013], [5.85317, 2.012556, 13.86986], [3.51604, 0.527095, 13.178743], [5.85317, 4.512842, 12.450089], [3.51604, 3.012612, 11.786898], [5.85317, 1.541938, 11.000888], [3.51604, 5.495017, 10.426098], [5.85317, 4.062898, 9.539785], [3.51604, 2.483068, 9.09014], [5.85317, 1.088984, 7.937812], [3.51604, 4.979866, 7.778803], [1.178911, 3.288017, 21.998238], [3.51604, 1.697845, 22.157247], [1.178911, 0.303761, 23.309575], [3.51604, 4.204985, 23.75922], [1.178911, 2.772866, 24.645534], [3.51604, 1.244891, 25.220324], [1.178911, 5.255271, 26.006333], [3.51604, 3.755041, 26.669525], [1.178911, 2.259734, 27.398179], [3.51604, 0.774273, 28.089296], [5.85317, 4.753083, 0.368578], [8.190299, 3.267622, 1.059695], [5.85317, 1.772315, 1.788349], [8.190299, 0.272085, 2.45154], [5.85317, 4.282465, 3.23755], [8.190299, 2.75449, 3.81234], [5.85317, 1.322371, 4.698653], [8.190299, 5.223596, 5.148298], [5.85317, 3.829511, 6.300626], [8.190299, 2.239339, 6.459635], [1.178911, 0.54749, 20.679071], [8.190299, 4.438372, 20.520062], [1.178911, 3.044288, 19.367734], [8.190299, 1.464458, 18.918089], [1.178911, 0.032339, 18.031776], [8.190299, 3.985418, 17.456985], [1.178911, 2.514744, 16.670976], [8.190299, 1.014514, 16.007784], [1.178911, 5.000261, 15.27913], [8.190299, 3.5148, 14.588013], [1.178911, 2.012556, 13.86986], [8.190299, 0.527095, 13.178743], [1.178911, 4.512842, 12.450089], [8.190299, 3.012612, 11.786898], [1.178911, 1.541938, 11.000888], [8.190299, 5.495017, 10.426098], [1.178911, 4.062898, 9.539785], [8.190299, 2.483068, 9.09014], [1.178911, 1.088984, 7.937812], [8.190299, 4.979866, 7.778803]]}, "relaxed_by_dft_angstrom": {"symbols": ["Ta", "Ta", "Ta", "Ta", "Ta", "Ta", "Ta", "Ta", "Ta", "Ta", "Ta", "Ta", "Ta", "Ta", "Ta", "Ta", "Ta", "Ta", "Ta", "Ta", "Ta", "Ta", "Ta", "Ta", "Ta", "Ta", "Ta", "Ta", "Ta", "Ta", "Ta", "Ta", "Ta", "Ta", "Ta", "Ta", "Ta", "Ta", "Ta", "Ta", "Ta", "Ta", "Ta", "Ta", "Ta", "Ta", "Ta", "Ta", "Ta", "Ta", "Ta", "Ta", "Ta", "Ta", "Ta", "Ta", "Ta", "Ta", "Ta", "Ta", "Ta", "Ta", "Ta", "Ta", "Ta", "Ta", "Ta", "Ta", "Ta", "Ta", "Ta", "Ta", "Ta", "Ta", "Ta", "Ta", "Ta", "Ta", "Ta", "Ta"], "cell": [[9.348517, 0.0, 0.0], [0.0, 5.481054, 0.0], [0.0, 0.0, 28.438871]], "positions": [[5.85317, 3.276907, 22.007312], [8.190299, 1.690925, 22.125969], [5.85317, 0.286751, 23.280063], [8.190299, 4.209502, 23.778379], [5.85317, 2.76092, 24.634595], [8.190299, 1.24872, 25.24678], [5.85317, 5.25203, 25.992654], [8.190299, 3.761861, 26.69059], [5.85317, 2.259478, 27.392755], [8.190299, 0.776285, 28.102519], [1.178911, 4.751072, 0.355355], [3.51604, 3.267878, 1.065118], [1.178911, 1.765496, 1.767283], [3.51604, 0.275326, 2.46522], [1.178911, 4.278636, 3.211094], [3.51604, 2.766436, 3.823278], [1.178911, 1.317854, 4.679494], [3.51604, 5.240605, 5.17781], [1.178911, 3.836431, 6.331905], [3.51604, 2.250449, 6.450561], [5.85317, 0.53638, 20.669997], [3.51604, 4.431452, 20.55134], [5.85317, 3.027278, 19.397246], [3.51604, 1.468975, 18.89893], [5.85317, 0.020393, 18.042714], [3.51604, 3.989247, 17.430529], [5.85317, 2.511503, 16.684655], [3.51604, 1.021334, 15.986719], [5.85317, 5.000005, 15.284554], [3.51604, 3.516812, 14.57479], [5.85317, 2.010545, 13.883083], [3.51604, 0.527351, 13.17332], [5.85317, 4.506023, 12.471155], [3.51604, 3.015853, 11.773218], [5.85317, 1.538109, 11.027344], [3.51604, 5.506963, 10.41516], [5.85317, 4.058381, 9.558944], [3.51604, 2.500078, 9.060628], [5.85317, 1.095904, 7.906533], [3.51604, 4.990976, 7.787877], [1.178911, 3.276907, 22.007312], [3.51604, 1.690925, 22.125969], [1.178911, 0.286751, 23.280063], [3.51604, 4.209502, 23.778379], [1.178911, 2.76092, 24.634595], [3.51604, 1.24872, 25.24678], [1.178911, 5.25203, 25.992654], [3.51604, 3.761861, 26.69059], [1.178911, 2.259478, 27.392755], [3.51604, 0.776285, 28.102519], [5.85317, 4.751072, 0.355355], [8.190299, 3.267878, 1.065118], [5.85317, 1.765496, 1.767283], [8.190299, 0.275326, 2.46522], [5.85317, 4.278636, 3.211094], [8.190299, 2.766436, 3.823278], [5.85317, 1.317854, 4.679494], [8.190299, 5.240605, 5.17781], [5.85317, 3.836431, 6.331905], [8.190299, 2.250449, 6.450561], [1.178911, 0.53638, 20.669997], [8.190299, 4.431452, 20.55134], [1.178911, 3.027278, 19.397246], [8.190299, 1.468975, 18.89893], [1.178911, 0.020393, 18.042714], [8.190299, 3.989247, 17.430529], [1.178911, 2.511503, 16.684655], [8.190299, 1.021334, 15.986719], [1.178911, 5.000005, 15.284554], [8.190299, 3.516812, 14.57479], [1.178911, 2.010545, 13.883083], [8.190299, 0.527351, 13.17332], [1.178911, 4.506023, 12.471155], [8.190299, 3.015853, 11.773218], [1.178911, 1.538109, 11.027344], [8.190299, 5.506963, 10.41516], [1.178911, 4.058381, 9.558944], [8.190299, 2.500078, 9.060628], [1.178911, 1.095904, 7.906533], [8.190299, 4.990976, 7.787877]]}}, {"cell": "Σ11(332) tilt boundary with one Hf", "site": "in place of one Ta, with the grains slid, 16 neighbours at 2.88–3.83 Å and the next at 4.49", "energy_from_the_grain_eV": -0.575, "k_mesh": [4, 6, 1], "energy_eV": -801326.23745802, "stress_GPa": [[-1.5367, -0.0, -0.0], [-0.0, -0.6959, -0.0028], [-0.0, -0.0028, 0.0708]], "total_site_moment_bohr_magnetons": 0.0, "start_made_by": "relaxation in the learned potential PET-OMat", "start_angstrom": {"symbols": ["Ta", "Ta", "Ta", "Ta", "Ta", "Ta", "Ta", "Ta", "Ta", "Ta", "Ta", "Ta", "Ta", "Ta", "Ta", "Ta", "Ta", "Ta", "Ta", "Ta", "Ta", "Ta", "Ta", "Ta", "Ta", "Ta", "Ta", "Ta", "Ta", "Ta", "Ta", "Ta", "Ta", "Ta", "Ta", "Ta", "Ta", "Ta", "Ta", "Ta", "Ta", "Ta", "Ta", "Ta", "Ta", "Ta", "Ta", "Ta", "Ta", "Ta", "Ta", "Ta", "Ta", "Ta", "Ta", "Ta", "Ta", "Ta", "Ta", "Ta", "Ta", "Ta", "Ta", "Ta", "Ta", "Ta", "Ta", "Ta", "Ta", "Ta", "Ta", "Ta", "Ta", "Ta", "Hf", "Ta", "Ta", "Ta", "Ta", "Ta"], "cell": [[9.348517, 0.0, 0.0], [0.0, 5.481054, 0.0], [0.0, 0.0, 28.438871]], "positions": [[5.856869, 2.977862, 22.253755], [8.193876, 1.409464, 21.730021], [5.856869, 0.494049, 23.523733], [8.193926, 4.403998, 23.340586], [5.856869, 3.313045, 24.862667], [8.193976, 1.738484, 24.982728], [5.856869, 5.847643, 26.163668], [8.193888, 4.272403, 26.606309], [5.856869, 2.841621, 27.501459], [8.193759, 1.309509, 28.070537], [1.182611, 5.325291, 0.406752], [3.520006, 3.825789, 1.073754], [1.182611, 2.3299, 1.782081], [3.520094, 0.854002, 2.504623], [1.182611, 4.829549, 3.179592], [3.52097, 3.364005, 3.911055], [1.182611, 1.85025, 4.595261], [3.52028, 5.862612, 5.330594], [1.182611, 4.369322, 6.081243], [3.519508, 2.867421, 6.661277], [5.856869, -0.038654, 20.892821], [3.519875, 3.923799, 20.339581], [5.856869, 2.434723, 19.568376], [3.520102, 0.955936, 18.848936], [5.856869, -0.560585, 18.155018], [3.520568, 3.448909, 17.427545], [5.856869, 1.936863, 16.749069], [3.520577, 0.456539, 16.027833], [5.856869, 4.438771, 15.321948], [3.520411, 2.933518, 14.659401], [5.856869, 1.459354, 13.870274], [3.513463, -0.084821, 13.306364], [5.856869, 3.975553, 12.39751], [3.561249, 2.368986, 11.988544], [5.856869, 0.995616, 10.713746], [3.523387, 4.88601, 10.661127], [5.856869, 3.910477, 9.040296], [3.552106, 2.324077, 9.30324], [5.856869, 1.406316, 7.473682], [3.517325, 5.337076, 8.0388], [1.182611, 2.9776, 22.254404], [3.519862, 1.409464, 21.730021], [1.182611, 0.493716, 23.524], [3.519812, 4.403998, 23.340586], [1.182611, 3.31302, 24.86308], [3.519762, 1.738484, 24.982728], [1.182611, 5.847574, 26.16377], [3.519851, 4.272403, 26.606309], [1.182611, 2.841437, 27.501452], [3.51998, 1.309509, 28.070537], [5.856869, 5.325589, 0.407115], [8.193732, 3.825789, 1.073754], [5.856869, 2.330245, 1.783207], [8.193644, 0.854002, 2.504623], [5.856869, 4.830307, 3.181314], [8.192769, 3.364005, 3.911055], [5.856869, 1.850076, 4.601911], [8.193458, 5.862612, 5.330594], [5.856869, 4.37255, 6.080134], [8.19423, 2.867421, 6.661277], [1.182611, -0.039145, 20.893342], [8.193863, 3.923799, 20.339581], [1.182611, 2.434421, 19.569515], [8.193636, 0.955936, 18.848936], [1.182611, -0.561443, 18.15654], [8.19317, 3.448909, 17.427545], [1.182611, 1.936156, 16.755687], [8.193161, 0.456539, 16.027833], [1.182611, 4.433733, 15.317105], [8.193328, 2.933518, 14.659401], [1.182611, 1.467459, 13.894147], [8.200275, -0.084821, 13.306364], [1.182611, 3.941478, 12.400057], [8.152489, 2.368986, 11.988544], [1.182611, 1.081837, 10.72589], [8.190351, 4.88601, 10.661127], [1.182611, 3.894319, 9.019952], [8.161632, 2.324077, 9.30324], [1.182611, 1.415013, 7.455194], [8.196413, 5.337076, 8.0388]]}, "relaxed_by_dft_angstrom": {"symbols": ["Ta", "Ta", "Ta", "Ta", "Ta", "Ta", "Ta", "Ta", "Ta", "Ta", "Ta", "Ta", "Ta", "Ta", "Ta", "Ta", "Ta", "Ta", "Ta", "Ta", "Ta", "Ta", "Ta", "Ta", "Ta", "Ta", "Ta", "Ta", "Ta", "Ta", "Ta", "Ta", "Ta", "Ta", "Ta", "Ta", "Ta", "Ta", "Ta", "Ta", "Ta", "Ta", "Ta", "Ta", "Ta", "Ta", "Ta", "Ta", "Ta", "Ta", "Ta", "Ta", "Ta", "Ta", "Ta", "Ta", "Ta", "Ta", "Ta", "Ta", "Ta", "Ta", "Ta", "Ta", "Ta", "Ta", "Ta", "Ta", "Ta", "Ta", "Ta", "Ta", "Ta", "Ta", "Hf", "Ta", "Ta", "Ta", "Ta", "Ta"], "cell": [[9.348517, 0.0, 0.0], [0.0, 5.481054, 0.0], [0.0, 0.0, 28.438871]], "positions": [[5.856869, 3.018077, 22.255002], [8.193875, 1.459155, 21.751835], [5.856869, 0.529755, 23.523632], [8.193994, 4.427783, 23.396201], [5.856869, 3.281174, 24.861015], [8.194042, 1.697165, 24.971307], [5.856869, 5.778851, 26.130613], [8.194073, 4.22279, 26.619306], [5.856869, 2.775332, 27.481483], [8.193959, 1.265006, 28.08611], [1.182611, 5.271615, 0.395849], [3.520111, 3.783554, 1.09109], [1.182611, 2.282612, 1.791467], [3.520077, 0.80153, 2.502837], [1.182611, 4.777419, 3.190412], [3.52149, 3.295927, 3.898248], [1.182611, 1.793981, 4.597504], [3.522251, 5.782489, 5.300114], [1.182611, 4.303794, 6.039184], [3.5229, 2.789837, 6.649637], [5.856869, 0.007704, 20.899833], [3.519448, 3.975688, 20.29242], [5.856869, 2.495174, 19.546256], [3.51893, 1.004968, 18.847301], [5.856869, -0.497099, 18.146152], [3.521044, 3.500389, 17.436566], [5.856869, 1.994443, 16.750903], [3.521667, 0.514062, 16.039176], [5.856869, 4.491557, 15.336622], [3.520279, 3.003698, 14.643605], [5.856869, 1.531229, 13.899013], [3.524067, 0.020548, 13.283165], [5.856869, 4.061151, 12.422302], [3.557906, 2.489468, 11.925489], [5.856869, 1.071014, 10.758391], [3.534501, 4.94265, 10.645138], [5.856869, 3.833611, 9.175411], [3.534673, 2.237972, 9.270032], [5.856869, 1.331025, 7.511119], [3.518007, 5.24504, 8.019919], [1.182611, 3.018179, 22.255239], [3.519863, 1.459155, 21.751835], [1.182611, 0.530351, 23.522359], [3.519744, 4.427783, 23.396201], [1.182611, 3.28123, 24.860838], [3.519697, 1.697165, 24.971307], [1.182611, 5.779247, 26.129667], [3.519665, 4.22279, 26.619306], [1.182611, 2.774752, 27.480242], [3.519779, 1.265006, 28.08611], [5.856869, 5.272367, 0.396132], [8.193627, 3.783554, 1.09109], [5.856869, 2.282521, 1.793825], [8.193661, 0.80153, 2.502837], [5.856869, 4.777219, 3.192876], [8.192248, 3.295927, 3.898248], [5.856869, 1.791645, 4.603916], [8.191487, 5.782489, 5.300114], [5.856869, 4.302539, 6.047447], [8.190838, 2.789837, 6.649637], [1.182611, 0.007198, 20.898524], [8.19429, 3.975688, 20.29242], [1.182611, 2.49575, 19.545315], [8.194809, 1.004968, 18.847301], [1.182611, -0.499808, 18.145306], [8.192694, 3.500389, 17.436566], [1.182611, 1.994011, 16.751267], [8.192071, 0.514062, 16.039176], [1.182611, 4.493591, 15.329431], [8.19346, 3.003698, 14.643605], [1.182611, 1.534215, 13.909219], [8.189671, 0.020548, 13.283165], [1.182611, 4.038038, 12.420711], [8.155832, 2.489468, 11.925489], [1.182611, 1.123963, 10.739842], [8.179237, 4.94265, 10.645138], [1.182611, 3.842842, 9.134209], [8.179065, 2.237972, 9.270032], [1.182611, 1.34663, 7.498961], [8.195731, 5.24504, 8.019919]]}}, {"cell": "Σ11(332) tilt boundary with one Hf", "site": "in place of one Ta, 0.0 Å from site 1, with like sites only 3.05 Å apart, 12 neighbours at 2.68–3.23 Å and the next at 4.33", "energy_from_the_grain_eV": -0.097, "k_mesh": [4, 6, 1], "energy_eV": -801325.7605913926, "stress_GPa": [[-1.4032, -0.0, -0.0], [-0.0, -0.6499, -0.0271], [-0.0, -0.0271, 0.0958]], "total_site_moment_bohr_magnetons": 0.0, "start_made_by": "relaxation in the learned potential PET-OMat", "start_angstrom": {"symbols": ["Ta", "Ta", "Ta", "Ta", "Ta", "Ta", "Ta", "Ta", "Ta", "Ta", "Ta", "Ta", "Ta", "Ta", "Ta", "Ta", "Ta", "Ta", "Ta", "Ta", "Ta", "Ta", "Ta", "Ta", "Ta", "Ta", "Ta", "Ta", "Ta", "Ta", "Ta", "Ta", "Ta", "Ta", "Ta", "Ta", "Ta", "Ta", "Ta", "Ta", "Ta", "Ta", "Ta", "Ta", "Ta", "Ta", "Ta", "Ta", "Ta", "Ta", "Ta", "Ta", "Ta", "Ta", "Ta", "Ta", "Ta", "Ta", "Ta", "Hf", "Ta", "Ta", "Ta", "Ta", "Ta", "Ta", "Ta", "Ta", "Ta", "Ta", "Ta", "Ta", "Ta", "Ta", "Ta", "Ta", "Ta", "Ta", "Ta", "Ta"], "cell": [[9.348517, 0.0, 0.0], [0.0, 5.481054, 0.0], [0.0, 0.0, 28.438871]], "positions": [[5.857129, 3.268693, 22.005847], [8.193998, 1.681464, 22.138391], [5.855977, 0.272588, 23.273642], [8.193998, 4.196905, 23.780015], [5.856004, 2.745272, 24.629505], [8.193998, 1.234658, 25.2448], [5.855645, 5.236108, 25.985421], [8.193998, 3.745241, 26.683178], [5.853654, 2.241481, 27.384634], [8.193998, 0.755992, 28.087744], [1.188449, 4.733029, 0.347067], [3.51974, 3.247162, 1.058358], [1.187009, 1.745999, 1.760607], [3.51974, 0.253093, 2.457973], [1.183186, 4.261162, 3.208859], [3.51974, 2.748058, 3.818687], [1.186322, 1.294889, 4.679814], [3.51974, 5.232711, 5.172022], [1.213777, 3.853304, 6.365962], [3.51974, 2.257682, 6.45116], [5.857395, 0.547717, 20.66734], [3.51974, 4.443174, 20.571784], [5.856894, 3.043738, 19.398831], [3.51974, 1.483604, 18.910644], [5.856846, 0.035997, 18.046466], [3.51974, 4.002899, 17.443934], [5.856473, 2.527509, 16.69295], [3.51974, 1.036412, 15.999953], [5.857043, 5.016643, 15.296412], [3.51974, 3.534883, 14.588027], [5.855048, 2.028144, 13.899731], [3.51974, 0.548058, 13.186426], [5.853191, 4.526294, 12.490671], [3.51974, 3.039556, 11.78562], [5.857739, 1.558281, 11.05625], [3.51974, 5.534404, 10.423185], [5.859215, 4.078732, 9.582765], [3.51974, 2.53622, 9.067347], [5.845271, 1.122289, 7.983802], [3.51974, 5.029616, 7.785015], [1.18235, 3.268693, 22.005847], [3.51974, 1.682434, 22.138154], [1.183502, 0.272588, 23.273642], [3.51974, 4.197392, 23.781167], [1.183475, 2.745272, 24.629505], [3.51974, 1.235998, 25.24587], [1.183834, 5.236108, 25.985421], [3.51974, 3.747127, 26.687055], [1.185825, 2.241481, 27.384634], [3.51974, 0.759071, 28.097912], [5.85103, 4.733029, 0.347067], [8.193998, 3.247068, 1.039233], [5.85247, 1.745999, 1.760607], [8.193998, 0.245106, 2.432515], [5.856293, 4.261162, 3.208859], [8.193998, 2.72099, 3.75119], [5.853157, 1.294889, 4.679814], [8.193998, 5.176089, 5.134819], [5.825702, 3.853304, 6.365962], [8.193998, 2.23883, 6.426745], [1.182085, 0.547717, 20.66734], [8.193998, 4.441892, 20.567904], [1.182585, 3.043738, 19.398831], [8.193998, 1.482986, 18.909118], [1.182633, 0.035997, 18.046466], [8.193998, 4.002485, 17.442585], [1.183006, 2.527509, 16.69295], [8.193998, 1.036451, 15.999496], [1.182436, 5.016643, 15.296412], [8.193998, 3.533457, 14.587613], [1.184431, 2.028144, 13.899731], [8.193998, 0.547714, 13.189494], [1.186288, 4.526294, 12.490671], [8.193998, 3.044081, 11.792386], [1.18174, 1.558281, 11.05625], [8.193998, 5.531288, 10.427809], [1.180264, 4.078732, 9.582765], [8.193998, 2.522653, 9.096854], [1.194208, 1.122289, 7.983802], [8.193998, 5.027708, 7.791421]]}, "relaxed_by_dft_angstrom": {"symbols": ["Ta", "Ta", "Ta", "Ta", "Ta", "Ta", "Ta", "Ta", "Ta", "Ta", "Ta", "Ta", "Ta", "Ta", "Ta", "Ta", "Ta", "Ta", "Ta", "Ta", "Ta", "Ta", "Ta", "Ta", "Ta", "Ta", "Ta", "Ta", "Ta", "Ta", "Ta", "Ta", "Ta", "Ta", "Ta", "Ta", "Ta", "Ta", "Ta", "Ta", "Ta", "Ta", "Ta", "Ta", "Ta", "Ta", "Ta", "Ta", "Ta", "Ta", "Ta", "Ta", "Ta", "Ta", "Ta", "Ta", "Ta", "Ta", "Ta", "Hf", "Ta", "Ta", "Ta", "Ta", "Ta", "Ta", "Ta", "Ta", "Ta", "Ta", "Ta", "Ta", "Ta", "Ta", "Ta", "Ta", "Ta", "Ta", "Ta", "Ta"], "cell": [[9.348517, 0.0, 0.0], [0.0, 5.481054, 0.0], [0.0, 0.0, 28.438871]], "positions": [[5.856661, 3.27229, 22.008338], [8.193998, 1.685879, 22.132903], [5.855893, 0.277044, 23.279559], [8.193998, 4.199047, 23.778024], [5.855702, 2.747971, 24.631405], [8.193998, 1.235274, 25.241698], [5.85587, 5.236669, 25.986121], [8.193998, 3.744229, 26.682972], [5.852937, 2.241882, 27.384482], [8.193998, 0.75657, 28.088647], [1.186316, 4.732794, 0.346208], [3.51974, 3.253969, 1.064069], [1.184296, 1.750963, 1.760471], [3.51974, 0.260817, 2.459721], [1.182408, 4.26853, 3.202472], [3.51974, 2.759502, 3.828579], [1.186278, 1.313538, 4.677616], [3.51974, 5.244658, 5.179014], [1.209991, 3.85881, 6.324403], [3.51974, 2.258869, 6.473679], [5.856999, 0.537662, 20.675325], [3.51974, 4.434878, 20.552729], [5.857566, 3.035001, 19.401285], [3.51974, 1.480606, 18.911338], [5.85633, 0.033634, 18.051574], [3.51974, 4.005432, 17.441661], [5.857056, 2.529092, 16.695757], [3.51974, 1.040799, 15.998178], [5.857511, 5.020259, 15.299093], [3.51974, 3.539363, 14.590038], [5.856231, 2.031586, 13.898123], [3.51974, 0.548509, 13.187898], [5.856395, 4.526595, 12.486691], [3.51974, 3.034568, 11.795673], [5.858698, 1.55441, 11.046423], [3.51974, 5.519156, 10.434447], [5.860381, 4.074148, 9.577308], [3.51974, 2.515339, 9.09078], [5.843698, 1.10904, 7.976724], [3.51974, 5.001717, 7.79207], [1.182818, 3.27229, 22.008338], [3.51974, 1.686058, 22.133007], [1.183587, 0.277044, 23.279559], [3.51974, 4.201402, 23.779199], [1.183777, 2.747971, 24.631405], [3.51974, 1.23702, 25.24666], [1.183609, 5.236669, 25.986121], [3.51974, 3.748281, 26.68785], [1.186543, 2.241882, 27.384482], [3.51974, 0.762678, 28.099743], [5.853164, 4.732794, 0.346208], [8.193998, 3.25182, 1.038273], [5.855184, 1.750963, 1.760471], [8.193998, 0.256746, 2.433448], [5.857071, 4.26853, 3.202472], [8.193998, 2.738904, 3.756825], [5.853201, 1.313538, 4.677616], [8.193998, 5.187894, 5.13775], [5.829488, 3.85881, 6.324403], [8.193998, 2.225452, 6.43601], [1.182481, 0.537662, 20.675325], [8.193998, 4.434457, 20.556256], [1.181914, 3.035001, 19.401285], [8.193998, 1.479731, 18.909224], [1.183149, 0.033634, 18.051574], [8.193998, 4.005276, 17.442957], [1.182424, 2.529092, 16.695757], [8.193998, 1.041154, 16.001161], [1.181968, 5.020259, 15.299093], [8.193998, 3.539215, 14.587472], [1.183248, 2.031586, 13.898123], [8.193998, 0.5481, 13.187917], [1.183085, 4.526595, 12.486691], [8.193998, 3.037507, 11.800586], [1.180781, 1.55441, 11.046423], [8.193998, 5.522968, 10.431112], [1.179098, 4.074148, 9.577308], [8.193998, 2.50893, 9.10213], [1.195781, 1.10904, 7.976724], [8.193998, 5.001744, 7.796306]]}}, {"cell": "clean Σ5(310) tilt boundary", "k_mesh": [3, 3, 2], "energy_eV": -1073966.1591123475, "stress_GPa": [[4.445, -0.6152, -0.0], [-0.6152, 2.4712, -0.0], [-0.0, -0.0, -0.3537]], "total_site_moment_bohr_magnetons": 0.0, "start_made_by": "relaxation in the learned potential PET-OMat", "start_angstrom": {"symbols": ["Ta", "Ta", "Ta", "Ta", "Ta", "Ta", "Ta", "Ta", "Ta", "Ta", "Ta", "Ta", "Ta", "Ta", "Ta", "Ta", "Ta", "Ta", "Ta", "Ta", "Ta", "Ta", "Ta", "Ta", "Ta", "Ta", "Ta", "Ta", "Ta", "Ta", "Ta", "Ta", "Ta", "Ta", "Ta", "Ta", "Ta", "Ta", "Ta", "Ta", "Ta", "Ta", "Ta", "Ta", "Ta", "Ta", "Ta", "Ta", "Ta", "Ta", "Ta", "Ta", "Ta", "Ta", "Ta", "Ta", "Ta", "Ta", "Ta", "Ta", "Ta", "Ta", "Ta", "Ta", "Ta", "Ta", "Ta", "Ta", "Ta", "Ta", "Ta", "Ta", "Ta", "Ta", "Ta", "Ta", "Ta", "Ta", "Ta", "Ta", "Ta", "Ta", "Ta", "Ta", "Ta", "Ta", "Ta", "Ta", "Ta", "Ta", "Ta", "Ta", "Ta", "Ta", "Ta", "Ta", "Ta", "Ta", "Ta", "Ta", "Ta", "Ta", "Ta", "Ta", "Ta", "Ta", "Ta", "Ta"], "cell": [[9.9156, 0.0, 0.0], [0.0, 10.45196, 0.0], [0.0, 0.0, 19.384134]], "positions": [[1.905677, 3.169323, 15.113275], [3.270764, 1.072866, 16.340495], [3.306898, 4.195458, 17.277204], [1.675744, 2.128927, 18.342843], [9.922451, 0.007897, 19.390489], [3.295758, 3.112848, 1.054], [1.664604, 1.046316, 2.11964], [1.700738, 4.168909, 3.056348], [3.065825, 2.072451, 4.283569], [1.079377, 0.556333, 13.975636], [4.097064, 3.685856, 12.748415], [2.480598, 1.582468, 11.811707], [2.502044, 4.741917, 10.746067], [0.833151, 2.620887, 9.698422], [2.469458, 0.499858, 8.650776], [2.490904, 3.659306, 7.585136], [0.874438, 1.555919, 6.648428], [3.892125, 4.685441, 5.421208], [3.558277, 8.395303, 15.113275], [4.923364, 6.298846, 16.340495], [4.959498, 9.421438, 17.277204], [3.328344, 7.354907, 18.342843], [1.659451, 5.233877, 19.390489], [4.948358, 8.338828, 1.054], [3.317204, 6.272296, 2.11964], [3.353338, 9.394889, 3.056348], [4.718425, 7.298431, 4.283569], [2.731977, 5.782313, 13.975636], [5.749664, 8.911836, 12.748415], [4.133198, 6.808448, 11.811707], [4.154644, 9.967897, 10.746067], [2.485751, 7.846867, 9.698422], [4.122058, 5.725838, 8.650776], [4.143504, 8.885286, 7.585136], [2.527038, 6.781899, 6.648428], [5.544725, 9.911421, 5.421208], [5.210877, 3.169323, 15.113275], [6.575964, 1.072866, 16.340495], [6.612098, 4.195458, 17.277204], [4.980944, 2.128927, 18.342843], [3.312051, 0.007897, 19.390489], [6.600958, 3.112848, 1.054], [4.969804, 1.046316, 2.11964], [5.005938, 4.168909, 3.056348], [6.371025, 2.072451, 4.283569], [4.384577, 0.556333, 13.975636], [7.402264, 3.685856, 12.748415], [5.785798, 1.582468, 11.811707], [5.807244, 4.741917, 10.746067], [4.138351, 2.620887, 9.698422], [5.774658, 0.499858, 8.650776], [5.796104, 3.659306, 7.585136], [4.179638, 1.555919, 6.648428], [7.197325, 4.685441, 5.421208], [6.863477, 8.395303, 15.113275], [8.228564, 6.298846, 16.340495], [8.264698, 9.421438, 17.277204], [6.633544, 7.354907, 18.342843], [4.964651, 5.233877, 19.390489], [8.253558, 8.338828, 1.054], [6.622404, 6.272296, 2.11964], [6.658538, 9.394889, 3.056348], [8.023625, 7.298431, 4.283569], [6.037177, 5.782313, 13.975636], [9.054864, 8.911836, 12.748415], [7.438398, 6.808448, 11.811707], [7.459844, 9.967897, 10.746067], [5.790951, 7.846867, 9.698422], [7.427258, 5.725838, 8.650776], [7.448704, 8.885286, 7.585136], [5.832238, 6.781899, 6.648428], [8.849925, 9.911421, 5.421208], [8.516077, 3.169323, 15.113275], [9.881164, 1.072866, 16.340495], [9.917298, 4.195458, 17.277204], [8.286144, 2.128927, 18.342843], [6.617251, 0.007897, 19.390489], [9.906158, 3.112848, 1.054], [8.275004, 1.046316, 2.11964], [8.311138, 4.168909, 3.056348], [9.676225, 2.072451, 4.283569], [7.689777, 0.556333, 13.975636], [0.791864, 3.685856, 12.748415], [9.090998, 1.582468, 11.811707], [9.112444, 4.741917, 10.746067], [7.443551, 2.620887, 9.698422], [9.079858, 0.499858, 8.650776], [9.101304, 3.659306, 7.585136], [7.484838, 1.555919, 6.648428], [0.586925, 4.685441, 5.421208], [0.253077, 8.395303, 15.113275], [1.618164, 6.298846, 16.340495], [1.654298, 9.421438, 17.277204], [0.023144, 7.354907, 18.342843], [8.269851, 5.233877, 19.390489], [1.643158, 8.338828, 1.054], [9.927604, 6.272296, 2.11964], [0.048138, 9.394889, 3.056348], [1.413225, 7.298431, 4.283569], [9.342377, 5.782313, 13.975636], [2.444464, 8.911836, 12.748415], [0.827998, 6.808448, 11.811707], [0.849444, 9.967897, 10.746067], [9.096151, 7.846867, 9.698422], [0.816858, 5.725838, 8.650776], [0.838304, 8.885286, 7.585136], [9.137438, 6.781899, 6.648428], [2.239525, 9.911421, 5.421208]]}, "relaxed_by_dft_angstrom": {"symbols": ["Ta", "Ta", "Ta", "Ta", "Ta", "Ta", "Ta", "Ta", "Ta", "Ta", "Ta", "Ta", "Ta", "Ta", "Ta", "Ta", "Ta", "Ta", "Ta", "Ta", "Ta", "Ta", "Ta", "Ta", "Ta", "Ta", "Ta", "Ta", "Ta", "Ta", "Ta", "Ta", "Ta", "Ta", "Ta", "Ta", "Ta", "Ta", "Ta", "Ta", "Ta", "Ta", "Ta", "Ta", "Ta", "Ta", "Ta", "Ta", "Ta", "Ta", "Ta", "Ta", "Ta", "Ta", "Ta", "Ta", "Ta", "Ta", "Ta", "Ta", "Ta", "Ta", "Ta", "Ta", "Ta", "Ta", "Ta", "Ta", "Ta", "Ta", "Ta", "Ta", "Ta", "Ta", "Ta", "Ta", "Ta", "Ta", "Ta", "Ta", "Ta", "Ta", "Ta", "Ta", "Ta", "Ta", "Ta", "Ta", "Ta", "Ta", "Ta", "Ta", "Ta", "Ta", "Ta", "Ta", "Ta", "Ta", "Ta", "Ta", "Ta", "Ta", "Ta", "Ta", "Ta", "Ta", "Ta", "Ta"], "cell": [[9.9156, 0.0, 0.0], [0.0, 10.45196, 0.0], [0.0, 0.0, 19.384134]], "positions": [[1.894236, 3.07881, 15.076923], [3.283706, 1.064273, 16.367725], [3.313852, 4.16955, 17.258926], [1.668382, 2.124021, 18.364263], [9.922451, 0.007897, 19.390489], [3.30312, 3.117753, 1.03258], [1.65765, 1.072225, 2.137918], [1.687796, 4.177501, 3.029118], [3.077266, 2.162964, 4.31992], [1.067936, 0.46582, 14.011987], [4.110006, 3.677263, 12.721185], [2.487552, 1.55656, 11.829985], [2.494682, 4.737011, 10.724647], [0.833151, 2.620887, 9.698422], [2.47682, 0.504763, 8.672196], [2.48395, 3.685215, 7.566859], [0.861496, 1.564511, 6.675658], [3.903566, 4.775954, 5.384856], [3.546836, 8.30479, 15.076923], [4.936306, 6.290253, 16.367725], [4.966452, 9.39553, 17.258926], [3.320982, 7.350001, 18.364263], [1.659451, 5.233877, 19.390489], [4.95572, 8.343733, 1.03258], [3.31025, 6.298205, 2.137918], [3.340396, 9.403481, 3.029118], [4.729866, 7.388944, 4.31992], [2.720536, 5.6918, 14.011987], [5.762606, 8.903243, 12.721185], [4.140152, 6.78254, 11.829985], [4.147282, 9.962991, 10.724647], [2.485751, 7.846867, 9.698422], [4.12942, 5.730743, 8.672196], [4.13655, 8.911195, 7.566859], [2.514096, 6.790491, 6.675658], [5.556166, 10.001934, 5.384856], [5.199436, 3.07881, 15.076923], [6.588906, 1.064273, 16.367725], [6.619052, 4.16955, 17.258926], [4.973582, 2.124021, 18.364263], [3.312051, 0.007897, 19.390489], [6.60832, 3.117753, 1.03258], [4.96285, 1.072225, 2.137918], [4.992996, 4.177501, 3.029118], [6.382466, 2.162964, 4.31992], [4.373136, 0.46582, 14.011987], [7.415206, 3.677263, 12.721185], [5.792752, 1.55656, 11.829985], [5.799882, 4.737011, 10.724647], [4.138351, 2.620887, 9.698422], [5.78202, 0.504763, 8.672196], [5.78915, 3.685215, 7.566859], [4.166696, 1.564511, 6.675658], [7.208766, 4.775954, 5.384856], [6.852036, 8.30479, 15.076923], [8.241506, 6.290253, 16.367725], [8.271652, 9.39553, 17.258926], [6.626182, 7.350001, 18.364263], [4.964651, 5.233877, 19.390489], [8.26092, 8.343733, 1.03258], [6.61545, 6.298205, 2.137918], [6.645596, 9.403481, 3.029118], [8.035066, 7.388944, 4.31992], [6.025736, 5.6918, 14.011987], [9.067806, 8.903243, 12.721185], [7.445352, 6.78254, 11.829985], [7.452482, 9.962991, 10.724647], [5.790951, 7.846867, 9.698422], [7.43462, 5.730743, 8.672196], [7.44175, 8.911195, 7.566859], [5.819296, 6.790491, 6.675658], [8.861366, 10.001934, 5.384856], [8.504636, 3.07881, 15.076923], [9.894106, 1.064273, 16.367725], [9.924252, 4.16955, 17.258926], [8.278782, 2.124021, 18.364263], [6.617251, 0.007897, 19.390489], [9.91352, 3.117753, 1.03258], [8.26805, 1.072225, 2.137918], [8.298196, 4.177501, 3.029118], [9.687666, 2.162964, 4.31992], [7.678336, 0.46582, 14.011987], [0.804806, 3.677263, 12.721185], [9.097952, 1.55656, 11.829985], [9.105082, 4.737011, 10.724647], [7.443551, 2.620887, 9.698422], [9.08722, 0.504763, 8.672196], [9.09435, 3.685215, 7.566859], [7.471896, 1.564511, 6.675658], [0.598366, 4.775954, 5.384856], [0.241636, 8.30479, 15.076923], [1.631106, 6.290253, 16.367725], [1.661252, 9.39553, 17.258926], [0.015782, 7.350001, 18.364263], [8.269851, 5.233877, 19.390489], [1.65052, 8.343733, 1.03258], [9.92065, 6.298205, 2.137918], [0.035196, 9.403481, 3.029118], [1.424666, 7.388944, 4.31992], [9.330936, 5.6918, 14.011987], [2.457406, 8.903243, 12.721185], [0.834952, 6.78254, 11.829985], [0.842082, 9.962991, 10.724647], [9.096151, 7.846867, 9.698422], [0.82422, 5.730743, 8.672196], [0.83135, 8.911195, 7.566859], [9.124496, 6.790491, 6.675658], [2.250966, 10.001934, 5.384856]]}}, {"cell": "Σ5(310) tilt boundary with one Hf", "site": "in place of one Ta, 0.1 Å from site 1, with like sites only 2.94 Å apart, 7 neighbours at 2.71–3.08 Å and the next at 3.35", "energy_from_the_grain_eV": -0.628, "k_mesh": [3, 3, 2], "energy_eV": -1079755.0767215982, "stress_GPa": [[3.6979, -0.3836, -0.1396], [-0.3836, 1.7516, -0.0977], [-0.1396, -0.0977, -0.5915]], "total_site_moment_bohr_magnetons": 0.0, "start_made_by": "relaxation in the learned potential PET-OMat", "start_angstrom": {"symbols": ["Ta", "Ta", "Ta", "Ta", "Ta", "Ta", "Ta", "Ta", "Ta", "Ta", "Ta", "Ta", "Ta", "Ta", "Ta", "Ta", "Ta", "Ta", "Ta", "Ta", "Ta", "Ta", "Ta", "Ta", "Ta", "Ta", "Ta", "Ta", "Ta", "Ta", "Ta", "Ta", "Ta", "Ta", "Ta", "Ta", "Ta", "Ta", "Ta", "Ta", "Ta", "Ta", "Ta", "Ta", "Ta", "Ta", "Ta", "Ta", "Ta", "Ta", "Ta", "Ta", "Ta", "Ta", "Ta", "Ta", "Ta", "Ta", "Ta", "Ta", "Ta", "Ta", "Ta", "Ta", "Ta", "Ta", "Ta", "Ta", "Ta", "Ta", "Ta", "Ta", "Ta", "Ta", "Ta", "Ta", "Ta", "Ta", "Ta", "Ta", "Ta", "Ta", "Ta", "Ta", "Ta", "Ta", "Ta", "Ta", "Ta", "Ta", "Ta", "Ta", "Ta", "Ta", "Ta", "Ta", "Ta", "Ta", "Ta", "Hf", "Ta", "Ta", "Ta", "Ta", "Ta", "Ta", "Ta", "Ta"], "cell": [[9.9156, 0.0, 0.0], [0.0, 10.45196, 0.0], [0.0, 0.0, 19.384134]], "positions": [[1.888995, 3.082602, 15.073928], [3.285109, 1.080165, 16.378001], [3.297501, 4.196463, 17.269306], [1.674597, 2.146882, 18.383428], [9.92014, 0.031455, 19.411782], [3.302536, 3.134758, 1.039913], [1.654917, 1.092279, 2.147779], [1.688759, 4.191968, 3.036915], [3.078118, 2.174949, 4.329271], [1.019189, 0.491718, 14.002107], [4.115228, 3.649409, 12.695707], [2.492061, 1.532791, 11.820978], [2.498402, 4.723255, 10.703227], [0.83358, 2.612861, 9.699062], [2.480795, 0.496376, 8.672954], [2.488414, 3.677067, 7.561453], [0.865963, 1.558499, 6.674668], [3.924743, 4.769961, 5.394746], [3.592448, 8.286011, 15.078822], [4.951841, 6.290467, 16.395702], [4.967524, 9.417544, 17.265813], [3.317671, 7.36633, 18.375855], [1.660858, 5.250565, 19.402697], [4.953916, 8.360608, 1.043093], [3.307352, 6.314447, 2.146521], [3.340533, 9.421037, 3.033995], [4.722824, 7.404515, 4.329402], [2.79971, 5.647757, 14.03482], [5.76322, 8.89802, 12.730534], [4.12874, 6.7846, 11.81551], [4.146078, 9.953416, 10.737446], [2.489775, 7.841167, 9.693565], [4.132193, 5.72112, 8.664512], [4.14385, 8.90311, 7.569126], [2.521091, 6.783512, 6.668198], [5.56497, 10.002907, 5.395922], [5.107447, 3.125193, 15.107069], [6.578076, 1.095295, 16.339663], [6.638701, 4.166614, 17.249995], [4.980126, 2.144864, 18.359034], [3.313525, 0.026182, 19.398947], [6.607452, 3.133081, 1.034281], [4.961944, 1.088598, 2.142237], [4.99271, 4.193207, 3.028708], [6.372832, 2.180661, 4.33026], [4.347709, 0.463905, 14.015226], [7.389039, 3.667614, 12.75325], [5.812601, 1.532031, 11.846279], [5.808128, 4.72404, 10.724809], [4.143662, 2.60907, 9.699369], [5.786898, 0.498219, 8.678092], [5.797692, 3.675978, 7.5699], [4.173444, 1.560011, 6.680213], [7.225234, 4.771956, 5.395726], [6.853394, 8.284463, 15.094215], [8.246378, 6.325516, 16.454336], [8.244625, 9.424116, 17.28382], [6.621291, 7.367651, 18.394044], [4.965053, 5.245391, 19.402276], [8.259783, 8.362981, 1.050662], [6.61321, 6.314508, 2.147023], [6.644041, 9.419053, 3.037661], [8.032779, 7.402598, 4.329252], [5.934972, 5.721785, 13.981548], [9.087719, 8.86165, 12.69273], [7.418998, 6.771388, 11.804866], [7.449932, 9.952055, 10.721938], [5.790835, 7.842928, 9.692325], [7.438074, 5.720761, 8.672374], [7.447133, 8.906336, 7.566651], [5.8255, 6.784432, 6.673924], [8.873826, 10.00326, 5.396132], [8.585801, 2.95731, 15.052068], [9.914017, 1.055889, 16.406913], [9.934038, 4.189209, 17.253983], [8.267606, 2.141064, 18.370922], [6.614375, 0.029433, 19.402721], [9.914671, 3.135344, 1.0402], [8.263955, 1.091737, 2.147419], [8.297348, 4.194147, 3.029097], [9.674165, 2.186509, 4.333463], [7.764293, 0.374013, 14.045679], [0.821981, 3.65136, 12.687937], [9.086712, 1.550259, 11.832189], [9.092188, 4.725499, 10.735514], [7.447194, 2.608656, 9.705928], [9.091563, 0.499239, 8.672084], [9.100402, 3.67452, 7.566599], [7.476339, 1.559634, 6.676583], [0.603957, 4.781106, 5.393383], [0.147225, 8.395712, 15.143287], [1.647252, 6.340629, 16.370118], [1.6764, 9.401813, 17.272091], [0.022002, 7.373354, 18.383845], [8.271749, 5.2454, 19.392918], [1.649071, 8.360755, 1.043625], [9.920253, 6.312906, 2.147274], [0.034345, 9.42272, 3.035034], [1.414574, 7.409088, 4.329128], [9.327932, 5.677605, 14.05177], [2.434375, 8.88774, 12.747663], [0.868358, 6.758366, 11.784954], [0.853405, 9.950343, 10.723116], [9.099215, 7.839582, 9.694334], [0.827044, 5.721835, 8.667824], [0.837462, 8.90404, 7.564526], [9.129112, 6.786834, 6.676551], [2.2702, 9.999521, 5.399312]]}, "relaxed_by_dft_angstrom": {"symbols": ["Ta", "Ta", "Ta", "Ta", "Ta", "Ta", "Ta", "Ta", "Ta", "Ta", "Ta", "Ta", "Ta", "Ta", "Ta", "Ta", "Ta", "Ta", "Ta", "Ta", "Ta", "Ta", "Ta", "Ta", "Ta", "Ta", "Ta", "Ta", "Ta", "Ta", "Ta", "Ta", "Ta", "Ta", "Ta", "Ta", "Ta", "Ta", "Ta", "Ta", "Ta", "Ta", "Ta", "Ta", "Ta", "Ta", "Ta", "Ta", "Ta", "Ta", "Ta", "Ta", "Ta", "Ta", "Ta", "Ta", "Ta", "Ta", "Ta", "Ta", "Ta", "Ta", "Ta", "Ta", "Ta", "Ta", "Ta", "Ta", "Ta", "Ta", "Ta", "Ta", "Ta", "Ta", "Ta", "Ta", "Ta", "Ta", "Ta", "Ta", "Ta", "Ta", "Ta", "Ta", "Ta", "Ta", "Ta", "Ta", "Ta", "Ta", "Ta", "Ta", "Ta", "Ta", "Ta", "Ta", "Ta", "Ta", "Ta", "Hf", "Ta", "Ta", "Ta", "Ta", "Ta", "Ta", "Ta", "Ta"], "cell": [[9.9156, 0.0, 0.0], [0.0, 10.45196, 0.0], [0.0, 0.0, 19.384134]], "positions": [[1.903119, 3.079402, 15.098254], [3.317784, 1.085657, 16.413078], [3.291467, 4.223874, 17.289339], [1.693367, 2.153506, 18.392564], [9.936205, 0.042293, 19.41486], [3.307584, 3.13904, 1.050741], [1.67866, 1.102084, 2.147407], [1.738014, 4.179912, 3.102055], [3.222632, 2.09381, 4.278163], [0.942458, 0.539352, 13.947214], [4.102836, 3.62479, 12.671692], [2.450296, 1.541612, 11.798914], [2.471493, 4.719148, 10.696188], [0.808475, 2.615897, 9.690939], [2.455592, 0.485413, 8.680969], [2.445652, 3.695219, 7.53798], [0.85722, 1.548582, 6.677272], [4.027973, 4.718611, 5.409482], [3.67407, 8.248254, 15.072867], [4.995195, 6.26814, 16.407053], [5.000792, 9.423924, 17.270626], [3.335897, 7.371622, 18.358043], [1.689297, 5.256493, 19.407233], [4.983434, 8.363848, 1.061832], [3.303565, 6.325052, 2.162665], [3.345759, 9.43445, 3.03511], [4.719707, 7.417999, 4.334793], [2.835378, 5.636901, 14.006332], [5.738398, 8.903171, 12.763229], [4.095187, 6.806274, 11.791559], [4.122812, 9.949725, 10.754912], [2.472769, 7.830239, 9.691244], [4.109247, 5.709988, 8.646701], [4.129533, 8.881912, 7.578381], [2.530054, 6.763051, 6.626592], [5.437043, 10.066202, 5.383513], [5.026346, 3.165589, 15.121871], [6.566527, 1.109421, 16.295686], [6.684828, 4.170875, 17.20921], [5.014664, 2.158577, 18.345565], [3.339565, 0.028784, 19.392523], [6.631702, 3.141665, 1.017451], [5.011739, 1.063253, 2.11512], [5.003391, 4.214167, 2.992875], [6.302105, 2.207794, 4.326194], [4.237039, 0.486957, 13.992661], [7.3164, 3.623341, 12.806726], [5.803295, 1.504307, 11.86172], [5.797313, 4.716086, 10.735871], [4.126729, 2.603421, 9.696128], [5.780062, 0.491234, 8.672888], [5.814865, 3.654457, 7.588797], [4.135495, 1.591856, 6.715832], [7.255253, 4.744301, 5.421609], [6.90119, 8.280076, 15.107497], [8.307306, 6.35073, 16.50402], [8.23467, 9.448517, 17.312306], [6.638586, 7.381295, 18.409734], [4.983095, 5.257809, 19.396773], [8.262083, 8.370541, 1.068489], [6.636908, 6.323858, 2.145062], [6.693078, 9.409781, 3.104263], [8.172944, 7.323536, 4.283708], [5.839117, 5.772275, 13.92261], [9.071983, 8.838078, 12.671494], [7.368423, 6.786415, 11.788445], [7.423851, 9.946201, 10.716221], [5.763941, 7.845947, 9.685881], [7.413357, 5.708423, 8.685131], [7.404044, 8.924933, 7.543426], [5.819406, 6.772938, 6.675297], [8.980515, 9.951934, 5.414499], [8.690438, 2.929962, 15.051599], [9.941108, 1.016858, 16.419085], [9.96884, 4.191257, 17.273304], [8.279179, 2.148473, 18.357021], [6.634344, 0.037198, 19.40708], [9.944146, 3.136831, 1.055129], [8.257446, 1.105382, 2.163409], [8.301663, 4.205983, 3.028221], [9.669775, 2.197481, 4.337878], [7.822855, 0.364127, 14.031569], [0.818205, 3.656152, 12.715086], [9.058757, 1.568504, 11.813626], [9.070346, 4.717437, 10.764632], [7.427911, 2.594934, 9.71245], [9.065632, 0.488925, 8.656468], [9.085072, 3.65368, 7.580229], [7.484717, 1.538998, 6.634929], [0.472422, 4.841659, 5.380753], [0.092263, 8.45028, 15.150182], [1.625323, 6.348273, 16.325694], [1.716785, 9.395004, 17.258619], [0.063644, 7.389725, 18.385757], [8.296537, 5.246634, 19.390077], [1.676869, 8.370575, 1.029628], [9.971319, 6.285637, 2.123462], [0.04396, 9.443168, 3.001531], [1.342188, 7.434795, 4.326128], [9.19054, 5.70646, 14.022533], [2.38942, 8.873826, 12.791891], [0.864151, 6.73846, 11.806096], [0.840478, 9.942898, 10.731246], [9.079329, 7.831483, 9.694464], [0.821192, 5.71465, 8.666561], [0.853004, 8.882741, 7.582648], [9.08943, 6.816694, 6.717271], [2.298911, 9.97119, 5.426009]]}}, {"cell": "Σ5(310) tilt boundary with one Hf", "site": "in place of one Ta, 0.3 Å from site 2, 13 neighbours at 2.71–3.48 Å and the next at 4.23", "energy_from_the_grain_eV": -0.421, "k_mesh": [3, 3, 2], "energy_eV": -1079754.8706608468, "stress_GPa": [[3.524, -0.3121, 0.0835], [-0.3121, 1.8768, -0.1135], [0.0835, -0.1135, -0.5484]], "total_site_moment_bohr_magnetons": 0.0, "start_made_by": "relaxation in the learned potential PET-OMat", "start_angstrom": {"symbols": ["Ta", "Ta", "Ta", "Ta", "Ta", "Ta", "Ta", "Ta", "Ta", "Ta", "Ta", "Ta", "Ta", "Ta", "Ta", "Ta", "Hf", "Ta", "Ta", "Ta", "Ta", "Ta", "Ta", "Ta", "Ta", "Ta", "Ta", "Ta", "Ta", "Ta", "Ta", "Ta", "Ta", "Ta", "Ta", "Ta", "Ta", "Ta", "Ta", "Ta", "Ta", "Ta", "Ta", "Ta", "Ta", "Ta", "Ta", "Ta", "Ta", "Ta", "Ta", "Ta", "Ta", "Ta", "Ta", "Ta", "Ta", "Ta", "Ta", "Ta", "Ta", "Ta", "Ta", "Ta", "Ta", "Ta", "Ta", "Ta", "Ta", "Ta", "Ta", "Ta", "Ta", "Ta", "Ta", "Ta", "Ta", "Ta", "Ta", "Ta", "Ta", "Ta", "Ta", "Ta", "Ta", "Ta", "Ta", "Ta", "Ta", "Ta", "Ta", "Ta", "Ta", "Ta", "Ta", "Ta", "Ta", "Ta", "Ta", "Ta", "Ta", "Ta", "Ta", "Ta", "Ta", "Ta", "Ta", "Ta"], "cell": [[9.9156, 0.0, 0.0], [0.0, 10.45196, 0.0], [0.0, 0.0, 19.384134]], "positions": [[1.895962, 3.082288, 15.087873], [3.278299, 1.060634, 16.374932], [3.30654, 4.167208, 17.2686], [1.6627, 2.118282, 18.375901], [9.920656, 0.007438, 19.402116], [3.287344, 3.103842, 1.053516], [1.619331, 1.083409, 2.174785], [1.688564, 4.122725, 3.099246], [3.300792, 2.050904, 4.238076], [1.067149, 0.479232, 14.018499], [4.111085, 3.6812, 12.735386], [2.488242, 1.565544, 11.835811], [2.495617, 4.741135, 10.738023], [0.838472, 2.629012, 9.697551], [2.491867, 0.49968, 8.696093], [2.485003, 3.734825, 7.609628], [0.94395, 1.584975, 6.512746], [3.873303, 4.746752, 5.386852], [3.546268, 8.305972, 15.08079], [4.929934, 6.287126, 16.368609], [4.96408, 9.389995, 17.253988], [3.314713, 7.340911, 18.364181], [1.651407, 5.224213, 19.397215], [4.957114, 8.328185, 1.012974], [3.303438, 6.267682, 2.137642], [3.339363, 9.402939, 2.986778], [4.674669, 7.397207, 4.344122], [2.719423, 5.696873, 14.021606], [5.768896, 8.911902, 12.736693], [4.144516, 6.788473, 11.851551], [4.153536, 9.967027, 10.746359], [2.487823, 7.852697, 9.718271], [4.143001, 5.740832, 8.698894], [4.17753, 8.893677, 7.607392], [2.518939, 6.800422, 6.700302], [5.55081, 10.004263, 5.381826], [5.195581, 3.079531, 15.08591], [6.588133, 1.062113, 16.364788], [6.615528, 4.167352, 17.258236], [4.966755, 2.121169, 18.358533], [3.297972, -0.00168, 19.38694], [6.590751, 3.117282, 1.007107], [4.989063, 1.050382, 2.093623], [4.992622, 4.174601, 3.035225], [6.400785, 2.137249, 4.313327], [4.366494, 0.473277, 14.020157], [7.421789, 3.682637, 12.73204], [5.801215, 1.562186, 11.849847], [5.803283, 4.743835, 10.745132], [4.148084, 2.625059, 9.719611], [5.795977, 0.512537, 8.706201], [5.778018, 3.708491, 7.588508], [4.156727, 1.569832, 6.719298], [7.245888, 4.763454, 5.402293], [6.865344, 8.299053, 15.079734], [8.240599, 6.286803, 16.378298], [8.270853, 9.394544, 17.261861], [6.621604, 7.346726, 18.364295], [4.951379, 5.22687, 19.391047], [8.269482, 8.341875, 1.043751], [6.588654, 6.312495, 2.139826], [6.635125, 9.377343, 3.019581], [8.056941, 7.397579, 4.324281], [6.031492, 5.693264, 14.022588], [9.07548, 8.910787, 12.725248], [7.450212, 6.791033, 11.844858], [7.458661, 9.972085, 10.737908], [5.799679, 7.848327, 9.72053], [7.432372, 5.747062, 8.688482], [7.446144, 8.929792, 7.583965], [5.831571, 6.781319, 6.675802], [8.715193, 10.080297, 5.332809], [8.511819, 3.080365, 15.082115], [9.893088, 1.062927, 16.374199], [9.923656, 4.165042, 17.26927], [8.275921, 2.121275, 18.364266], [6.615259, -0.002846, 19.374823], [9.920187, 3.116024, 1.043181], [8.265727, 1.050998, 2.123962], [8.245647, 4.2248, 2.983408], [9.473145, 2.293016, 4.294367], [7.695384, 0.466794, 14.021882], [0.806557, 3.686415, 12.738711], [9.107359, 1.566088, 11.833821], [9.111598, 4.744799, 10.73577], [7.450364, 2.631348, 9.715586], [9.100969, 0.525348, 8.676743], [9.098219, 3.719908, 7.59099], [7.466232, 1.606836, 6.711573], [0.484333, 4.859245, 5.377746], [0.239278, 8.314043, 15.084054], [1.626179, 6.288947, 16.372738], [1.657404, 9.391401, 17.268395], [0.012323, 7.346653, 18.374883], [8.265837, 5.232778, 19.38983], [1.630254, 8.335688, 1.040213], [9.934491, 6.290135, 2.146238], [0.047447, 9.394696, 3.078517], [1.498584, 7.338975, 4.295553], [9.325937, 5.704351, 14.02051], [2.458852, 8.911675, 12.731834], [0.839785, 6.790319, 11.842816], [0.849447, 9.973276, 10.72496], [9.104721, 7.868072, 9.703894], [0.821797, 5.756349, 8.697748], [0.830967, 8.964628, 7.550568], [9.124456, 6.83639, 6.704968], [2.46998, 9.848345, 5.42903]]}, "relaxed_by_dft_angstrom": {"symbols": ["Ta", "Ta", "Ta", "Ta", "Ta", "Ta", "Ta", "Ta", "Ta", "Ta", "Ta", "Ta", "Ta", "Ta", "Ta", "Ta", "Hf", "Ta", "Ta", "Ta", "Ta", "Ta", "Ta", "Ta", "Ta", "Ta", "Ta", "Ta", "Ta", "Ta", "Ta", "Ta", "Ta", "Ta", "Ta", "Ta", "Ta", "Ta", "Ta", "Ta", "Ta", "Ta", "Ta", "Ta", "Ta", "Ta", "Ta", "Ta", "Ta", "Ta", "Ta", "Ta", "Ta", "Ta", "Ta", "Ta", "Ta", "Ta", "Ta", "Ta", "Ta", "Ta", "Ta", "Ta", "Ta", "Ta", "Ta", "Ta", "Ta", "Ta", "Ta", "Ta", "Ta", "Ta", "Ta", "Ta", "Ta", "Ta", "Ta", "Ta", "Ta", "Ta", "Ta", "Ta", "Ta", "Ta", "Ta", "Ta", "Ta", "Ta", "Ta", "Ta", "Ta", "Ta", "Ta", "Ta", "Ta", "Ta", "Ta", "Ta", "Ta", "Ta", "Ta", "Ta", "Ta", "Ta", "Ta", "Ta"], "cell": [[9.9156, 0.0, 0.0], [0.0, 10.45196, 0.0], [0.0, 0.0, 19.384134]], "positions": [[2.016, 3.022441, 15.079088], [3.298591, 1.026861, 16.412461], [3.295511, 4.193439, 17.284294], [1.655148, 2.118007, 18.376705], [9.929002, 0.013809, 19.41617], [3.290068, 3.10049, 1.069444], [1.614002, 1.091754, 2.208806], [1.70512, 4.122277, 3.124038], [3.355744, 2.030288, 4.237223], [1.128308, 0.455748, 14.009722], [4.125851, 3.664164, 12.720508], [2.448498, 1.600098, 11.804902], [2.480773, 4.752002, 10.751192], [0.830384, 2.63733, 9.69287], [2.472508, 0.498001, 8.67289], [2.470331, 3.735227, 7.604792], [0.967775, 1.590282, 6.43304], [3.821235, 4.762008, 5.379658], [3.430909, 8.352867, 15.105652], [4.914097, 6.305528, 16.33035], [4.994972, 9.372351, 17.23225], [3.317889, 7.348256, 18.344908], [1.661706, 5.215288, 19.392574], [4.969284, 8.328175, 1.013871], [3.325562, 6.242671, 2.109311], [3.342458, 9.412533, 2.978006], [4.649467, 7.387252, 4.308985], [2.778935, 5.65977, 14.036308], [5.738458, 8.936663, 12.800562], [4.161367, 6.79303, 11.860938], [4.168787, 9.980447, 10.759178], [2.490333, 7.857388, 9.715141], [4.140548, 5.74707, 8.686478], [4.191164, 8.873281, 7.631074], [2.499196, 6.816014, 6.710329], [5.55369, 9.976591, 5.418867], [5.11886, 3.132413, 15.128729], [6.569912, 1.071996, 16.34624], [6.585081, 4.183064, 17.275536], [4.977751, 2.126522, 18.363318], [3.304643, -0.000726, 19.394218], [6.596066, 3.113074, 1.015628], [5.010535, 1.03579, 2.079432], [5.023969, 4.178141, 3.05212], [6.444876, 2.084947, 4.262054], [4.228439, 0.551424, 13.975532], [7.428831, 3.677834, 12.692744], [5.802931, 1.559, 11.854319], [5.796653, 4.752775, 10.730068], [4.133026, 2.635563, 9.710874], [5.791401, 0.513962, 8.715289], [5.753256, 3.721921, 7.583905], [4.156729, 1.575115, 6.736524], [7.288028, 4.719457, 5.41795], [6.989685, 8.242856, 15.076706], [8.261194, 6.255201, 16.418046], [8.263901, 9.421841, 17.284437], [6.61842, 7.349394, 18.365034], [4.956599, 5.231302, 19.390653], [8.284806, 8.340254, 1.066799], [6.590711, 6.324466, 2.141781], [6.637756, 9.369522, 3.039405], [8.133155, 7.357798, 4.297865], [6.095011, 5.668641, 14.020389], [9.095631, 8.896212, 12.71117], [7.41493, 6.830421, 11.823837], [7.450016, 9.986412, 10.75301], [5.794319, 7.857817, 9.72696], [7.416505, 5.752961, 8.680881], [7.442249, 8.926273, 7.605599], [5.857848, 6.786671, 6.639584], [8.615442, 10.080124, 5.333913], [8.397243, 3.124127, 15.102759], [9.877093, 1.077303, 16.335488], [9.954079, 4.144231, 17.244179], [8.284451, 2.124635, 18.347125], [6.627587, -0.007183, 19.373987], [9.93292, 3.112854, 1.041873], [8.28249, 1.022543, 2.109902], [8.25569, 4.252055, 2.970281], [9.383209, 2.279644, 4.287498], [7.751201, 0.431946, 14.034404], [0.768175, 3.708022, 12.799447], [9.125215, 1.569872, 11.839417], [9.123796, 4.754988, 10.747342], [7.454931, 2.632787, 9.714436], [9.108788, 0.530543, 8.646927], [9.104877, 3.703065, 7.609783], [7.415333, 1.636812, 6.721955], [0.458966, 4.828024, 5.394936], [0.166064, 8.366702, 15.127673], [1.608091, 6.299793, 16.350489], [1.626504, 9.40971, 17.293536], [0.028387, 7.348941, 18.385529], [8.274056, 5.230662, 19.389795], [1.631055, 8.337348, 1.060592], [9.969736, 6.274928, 2.130747], [0.087344, 9.397184, 3.134159], [1.58487, 7.261928, 4.251669], [9.195243, 5.780144, 13.984792], [2.468255, 8.905989, 12.69289], [0.844902, 6.783533, 11.850278], [0.844776, 9.982973, 10.704506], [9.10407, 7.879864, 9.700871], [0.820507, 5.752778, 8.7108], [0.823847, 8.964334, 7.518161], [9.098388, 6.822955, 6.731281], [2.534016, 9.795273, 5.442992]]}}, {"cell": "Σ5(310) tilt boundary with one Hf", "site": "in place of one Ta, 0.2 Å from site 3, 14 neighbours at 2.86–3.62 Å and the next at 4.27", "energy_from_the_grain_eV": -0.34, "k_mesh": [3, 3, 2], "energy_eV": -1079754.7897901656, "stress_GPa": [[3.6673, -0.5184, 0.0799], [-0.5184, 1.7527, 0.0511], [0.0799, 0.0511, -0.501]], "total_site_moment_bohr_magnetons": 0.0, "start_made_by": "relaxation in the learned potential PET-OMat", "start_angstrom": {"symbols": ["Ta", "Ta", "Ta", "Ta", "Ta", "Ta", "Ta", "Ta", "Ta", "Ta", "Ta", "Ta", "Ta", "Ta", "Ta", "Ta", "Ta", "Ta", "Ta", "Ta", "Ta", "Ta", "Ta", "Ta", "Ta", "Ta", "Ta", "Ta", "Ta", "Ta", "Ta", "Ta", "Ta", "Ta", "Ta", "Ta", "Ta", "Ta", "Ta", "Ta", "Ta", "Ta", "Ta", "Ta", "Ta", "Ta", "Ta", "Ta", "Ta", "Ta", "Ta", "Ta", "Ta", "Ta", "Ta", "Ta", "Ta", "Ta", "Ta", "Ta", "Ta", "Ta", "Ta", "Ta", "Ta", "Hf", "Ta", "Ta", "Ta", "Ta", "Ta", "Ta", "Ta", "Ta", "Ta", "Ta", "Ta", "Ta", "Ta", "Ta", "Ta", "Ta", "Ta", "Ta", "Ta", "Ta", "Ta", "Ta", "Ta", "Ta", "Ta", "Ta", "Ta", "Ta", "Ta", "Ta", "Ta", "Ta", "Ta", "Ta", "Ta", "Ta", "Ta", "Ta", "Ta", "Ta", "Ta", "Ta"], "cell": [[9.9156, 0.0, 0.0], [0.0, 10.45196, 0.0], [0.0, 0.0, 19.384134]], "positions": [[1.821357, 3.121467, 15.111638], [3.26966, 1.092843, 16.367515], [3.304299, 4.174088, 17.281483], [1.658788, 2.140106, 18.371922], [9.910443, 0.014104, 19.392562], [3.292034, 3.12868, 1.039348], [1.649424, 1.084449, 2.141904], [1.678611, 4.191059, 3.028471], [3.065398, 2.180911, 4.325048], [1.083414, 0.465492, 14.027233], [4.093119, 3.655237, 12.721739], [2.509778, 1.532592, 11.819673], [2.515846, 4.734429, 10.705707], [0.846158, 2.612549, 9.688324], [2.489747, 0.503069, 8.664384], [2.496187, 3.682622, 7.557564], [0.868533, 1.566196, 6.671756], [3.936531, 4.766844, 5.395831], [3.540998, 8.321818, 15.092152], [4.92367, 6.304965, 16.417296], [4.939648, 9.42089, 17.28111], [3.303952, 7.369966, 18.394484], [1.642989, 5.247136, 19.406607], [4.945538, 8.356669, 1.045156], [3.297578, 6.316046, 2.151116], [3.335511, 9.41178, 3.037962], [4.738073, 7.394554, 4.329081], [2.719577, 5.707149, 14.022371], [5.731788, 8.923014, 12.711186], [4.148843, 6.778232, 11.812886], [4.157168, 9.960168, 10.712561], [2.500526, 7.841447, 9.695107], [4.143144, 5.726441, 8.668343], [4.146952, 8.907803, 7.561456], [2.528849, 6.782771, 6.662431], [5.579774, 9.995163, 5.396136], [5.175141, 3.092139, 15.09556], [6.579188, 1.072845, 16.381537], [6.625401, 4.175868, 17.255973], [4.961166, 2.139586, 18.372671], [3.299848, 0.022341, 19.403043], [6.600151, 3.129648, 1.033566], [4.952652, 1.084326, 2.144604], [4.985478, 4.191147, 3.024509], [6.365633, 2.180568, 4.328055], [4.404073, 0.454549, 14.037079], [7.417302, 3.72171, 12.74975], [5.809288, 1.563114, 11.834247], [5.792636, 4.700192, 10.726095], [4.152236, 2.612221, 9.696586], [5.796067, 0.5013, 8.668268], [5.807727, 3.679272, 7.571306], [4.181368, 1.563566, 6.666177], [7.210185, 4.777521, 5.385101], [6.729874, 8.359324, 15.116088], [8.207661, 6.321499, 16.310942], [8.264352, 9.393384, 17.249853], [6.629585, 7.362296, 18.364697], [4.956944, 5.245507, 19.400591], [8.250619, 8.353264, 1.031303], [6.609364, 6.309797, 2.139265], [6.639562, 9.414733, 3.028851], [8.030424, 7.399548, 4.326582], [5.878261, 5.688416, 14.054436], [9.133733, 8.98755, 12.729584], [7.53038, 6.740794, 11.952846], [7.463975, 9.950842, 10.731285], [5.799866, 7.844643, 9.698659], [7.450041, 5.730898, 8.693491], [7.457228, 8.90728, 7.576411], [5.83582, 6.789732, 6.686472], [8.882698, 9.99164, 5.396097], [8.542153, 3.000933, 15.070761], [9.898819, 1.054455, 16.38812], [9.892731, 4.198844, 17.250262], [8.267766, 2.132417, 18.372436], [6.607966, 0.020589, 19.400378], [9.902311, 3.129897, 1.034144], [8.256205, 1.087578, 2.139562], [8.290785, 4.186677, 3.029138], [9.681155, 2.174485, 4.325337], [7.653673, 0.460266, 14.021382], [0.840958, 3.628603, 12.682677], [9.088419, 1.549732, 11.833455], [9.134846, 4.69435, 10.70706], [7.450547, 2.613389, 9.696343], [9.095158, 0.503424, 8.671239], [9.101646, 3.684082, 7.563826], [7.483721, 1.56012, 6.666891], [0.600529, 4.782356, 5.38441], [0.265725, 8.249444, 15.068399], [1.646148, 6.296629, 16.399542], [1.653962, 9.407702, 17.262924], [-0.011257, 7.359567, 18.359608], [8.258961, 5.243733, 19.391086], [1.639284, 8.355851, 1.041096], [9.909406, 6.310324, 2.141528], [0.025704, 9.420491, 3.024128], [1.397219, 7.418271, 4.332124], [9.559477, 5.535033, 14.130901], [2.466391, 8.894441, 12.715824], [0.824972, 6.786514, 11.828864], [0.857967, 9.962312, 10.71927], [9.135837, 7.852188, 9.685848], [0.842894, 5.728187, 8.664618], [0.848567, 8.904365, 7.559869], [9.130995, 6.786929, 6.679908], [2.257533, 10.011159, 5.391549]]}, "relaxed_by_dft_angstrom": {"symbols": ["Ta", "Ta", "Ta", "Ta", "Ta", "Ta", "Ta", "Ta", "Ta", "Ta", "Ta", "Ta", "Ta", "Ta", "Ta", "Ta", "Ta", "Ta", "Ta", "Ta", "Ta", "Ta", "Ta", "Ta", "Ta", "Ta", "Ta", "Ta", "Ta", "Ta", "Ta", "Ta", "Ta", "Ta", "Ta", "Ta", "Ta", "Ta", "Ta", "Ta", "Ta", "Ta", "Ta", "Ta", "Ta", "Ta", "Ta", "Ta", "Ta", "Ta", "Ta", "Ta", "Ta", "Ta", "Ta", "Ta", "Ta", "Ta", "Ta", "Ta", "Ta", "Ta", "Ta", "Ta", "Ta", "Hf", "Ta", "Ta", "Ta", "Ta", "Ta", "Ta", "Ta", "Ta", "Ta", "Ta", "Ta", "Ta", "Ta", "Ta", "Ta", "Ta", "Ta", "Ta", "Ta", "Ta", "Ta", "Ta", "Ta", "Ta", "Ta", "Ta", "Ta", "Ta", "Ta", "Ta", "Ta", "Ta", "Ta", "Ta", "Ta", "Ta", "Ta", "Ta", "Ta", "Ta", "Ta", "Ta"], "cell": [[9.9156, 0.0, 0.0], [0.0, 10.45196, 0.0], [0.0, 0.0, 19.384134]], "positions": [[1.800159, 3.134749, 15.127424], [3.2394, 1.066959, 16.345554], [3.300207, 4.151495, 17.288529], [1.660238, 2.117446, 18.366723], [9.908025, -0.009999, 19.389894], [3.29233, 3.107381, 1.026903], [1.677614, 1.04376, 2.124831], [1.668016, 4.180073, 2.999767], [3.032707, 2.185677, 4.314956], [1.044078, 0.500642, 14.015664], [4.098873, 3.678157, 12.708751], [2.53453, 1.544572, 11.82896], [2.515795, 4.755159, 10.708916], [0.849193, 2.63131, 9.686506], [2.503946, 0.522698, 8.664345], [2.520982, 3.690838, 7.573803], [0.855913, 1.605066, 6.706293], [3.995809, 4.729977, 5.425681], [3.553757, 8.315902, 15.113393], [4.915489, 6.281942, 16.436987], [4.919438, 9.423913, 17.303497], [3.294335, 7.349995, 18.401691], [1.630509, 5.23367, 19.407614], [4.932294, 8.332005, 1.059162], [3.285057, 6.311482, 2.160912], [3.357937, 9.379974, 3.08802], [4.849252, 7.327555, 4.298289], [2.683104, 5.733443, 13.988665], [5.744138, 8.94462, 12.687233], [4.130276, 6.813443, 11.809723], [4.158629, 9.985718, 10.70756], [2.501748, 7.86091, 9.688729], [4.141137, 5.741704, 8.672659], [4.127538, 8.937892, 7.539327], [2.547504, 6.782161, 6.642497], [5.650862, 9.977042, 5.402641], [5.154131, 3.077148, 15.087851], [6.581311, 1.051375, 16.369368], [6.639162, 4.143379, 17.240267], [4.95862, 2.122391, 18.364865], [3.297206, 0.000762, 19.406749], [6.608301, 3.112732, 1.046091], [4.938083, 1.066851, 2.15115], [4.963849, 4.201322, 3.010594], [6.296638, 2.214054, 4.338978], [4.442913, 0.450303, 14.031204], [7.393738, 3.728089, 12.799096], [5.810506, 1.597902, 11.817807], [5.811405, 4.729133, 10.743779], [4.159088, 2.629945, 9.693741], [5.806085, 0.519433, 8.646161], [5.820681, 3.674062, 7.586669], [4.190186, 1.562106, 6.643588], [7.100042, 4.834131, 5.376251], [6.635519, 8.39627, 15.137509], [8.162433, 6.289014, 16.259286], [8.245621, 9.371407, 17.249357], [6.635468, 7.341241, 18.345034], [4.960778, 5.224233, 19.39589], [8.247543, 8.332837, 1.01426], [6.640106, 6.269662, 2.120477], [6.628874, 9.399527, 3.002496], [8.003855, 7.399397, 4.315384], [5.806827, 5.733133, 14.048051], [9.154214, 9.037704, 12.719205], [7.5597, 6.764934, 12.036524], [7.470438, 9.983405, 10.719967], [5.806207, 7.864836, 9.711629], [7.458814, 5.750252, 8.70053], [7.482462, 8.912218, 7.597073], [5.825817, 6.83086, 6.719121], [8.958899, 9.944902, 5.42924], [8.623051, 2.990073, 15.075927], [9.889804, 1.017133, 16.406792], [9.874856, 4.189657, 17.27573], [8.260752, 2.107839, 18.383642], [6.598575, 0.007341, 19.404195], [9.882032, 3.10907, 1.048624], [8.240495, 1.084538, 2.155651], [8.318167, 4.155729, 3.085946], [9.805756, 2.095479, 4.289861], [7.625578, 0.491763, 13.98968], [0.856317, 3.611798, 12.673513], [9.063722, 1.58356, 11.81649], [9.125078, 4.715184, 10.72489], [7.453693, 2.643669, 9.690239], [9.088095, 0.523185, 8.665694], [9.076923, 3.718979, 7.548307], [7.509393, 1.567895, 6.632803], [0.676246, 4.756408, 5.396164], [0.28757, 8.243332, 15.048354], [1.654963, 6.268112, 16.400506], [1.654831, 9.37676, 17.267179], [-0.025406, 7.33536, 18.340429], [8.253214, 5.222476, 19.385023], [1.64125, 8.331781, 1.050883], [9.890485, 6.292767, 2.143711], [0.006665, 9.423215, 3.009085], [1.3396, 7.438682, 4.342852], [9.625025, 5.530897, 14.114985], [2.469435, 8.927012, 12.736143], [0.830769, 6.819423, 11.822799], [0.872563, 9.993408, 10.719873], [9.138526, 7.8614, 9.696308], [0.839459, 5.73995, 8.657931], [0.864855, 8.894302, 7.578606], [9.140962, 6.79075, 6.65949], [2.149367, 10.061942, 5.379986]]}}, {"cell": "clean Σ5(210) tilt boundary", "k_mesh": [3, 5, 2], "energy_eV": -835308.8032134116, "stress_GPa": [[0.7953, 0.0157, -0.1755], [0.0157, 1.0416, 0.3076], [-0.1755, 0.3076, 0.9779]], "total_site_moment_bohr_magnetons": 0.0, "start_made_by": "relaxation in the learned potential PET-OMat", "start_angstrom": {"symbols": ["Ta", "Ta", "Ta", "Ta", "Ta", "Ta", "Ta", "Ta", "Ta", "Ta", "Ta", "Ta", "Ta", "Ta", "Ta", "Ta", "Ta", "Ta", "Ta", "Ta", "Ta", "Ta", "Ta", "Ta", "Ta", "Ta", "Ta", "Ta", "Ta", "Ta", "Ta", "Ta", "Ta", "Ta", "Ta", "Ta", "Ta", "Ta", "Ta", "Ta", "Ta", "Ta", "Ta", "Ta", "Ta", "Ta", "Ta", "Ta", "Ta", "Ta", "Ta", "Ta", "Ta", "Ta", "Ta", "Ta", "Ta", "Ta", "Ta", "Ta", "Ta", "Ta", "Ta", "Ta", "Ta", "Ta", "Ta", "Ta", "Ta", "Ta", "Ta", "Ta", "Ta", "Ta", "Ta", "Ta", "Ta", "Ta", "Ta", "Ta", "Ta", "Ta", "Ta", "Ta"], "cell": [[9.9156, 0.0, 0.0], [0.0, 7.390652, -0.0], [-0.110173, -1.354953, 21.16825]], "positions": [[2.331821, 5.720113, 16.46456], [0.707757, 3.437848, 17.27122], [2.367544, 1.198331, 17.72173], [0.707716, -0.966713, 18.577754], [2.358245, 4.180233, 19.387665], [0.709623, 1.94522, 20.054784], [2.362654, -0.242961, 20.779695], [0.817582, 6.259807, 0.418793], [2.470614, 4.071626, 1.143704], [0.821991, 1.836613, 1.810823], [2.47252, 6.983559, 2.620734], [0.812692, 4.818515, 3.476759], [2.47248, 2.578999, 3.927269], [0.848415, 0.296733, 4.733928], [2.388651, 2.924441, 15.149951], [0.732901, 0.554519, 15.19056], [2.448808, 5.698879, 13.828199], [0.764346, 3.420771, 13.027837], [2.407358, 1.151519, 12.613244], [0.765947, 6.351472, 11.695096], [2.420421, 4.150055, 10.894097], [0.759815, 1.866792, 10.304392], [2.41429, -0.334626, 9.503392], [0.772878, 4.865328, 8.585244], [2.41589, 2.596075, 8.170651], [0.731429, 0.317967, 7.370289], [2.447335, 5.462327, 6.007928], [0.791585, 3.092405, 6.048538], [5.637021, 5.720113, 16.46456], [4.012957, 3.437848, 17.27122], [5.672744, 1.198331, 17.72173], [4.012916, -0.966713, 18.577754], [5.663445, 4.180233, 19.387665], [4.014823, 1.94522, 20.054784], [5.667854, -0.242961, 20.779695], [4.122782, 6.259807, 0.418793], [5.775814, 4.071626, 1.143704], [4.127191, 1.836613, 1.810823], [5.77772, 6.983559, 2.620734], [4.117892, 4.818515, 3.476759], [5.77768, 2.578999, 3.927269], [4.153615, 0.296733, 4.733928], [5.693851, 2.924441, 15.149951], [4.038101, 0.554519, 15.19056], [5.754008, 5.698879, 13.828199], [4.069546, 3.420771, 13.027837], [5.712558, 1.151519, 12.613244], [4.071147, 6.351472, 11.695096], [5.725621, 4.150055, 10.894097], [4.065015, 1.866792, 10.304392], [5.71949, -0.334626, 9.503392], [4.078078, 4.865328, 8.585244], [5.72109, 2.596075, 8.170651], [4.036629, 0.317967, 7.370289], [5.752535, 5.462327, 6.007928], [4.096785, 3.092405, 6.048538], [8.942221, 5.720113, 16.46456], [7.318157, 3.437848, 17.27122], [8.977944, 1.198331, 17.72173], [7.318116, -0.966713, 18.577754], [8.968645, 4.180233, 19.387665], [7.320023, 1.94522, 20.054784], [8.973054, -0.242961, 20.779695], [7.427982, 6.259807, 0.418793], [9.081014, 4.071626, 1.143704], [7.432391, 1.836613, 1.810823], [9.08292, 6.983559, 2.620734], [7.423092, 4.818515, 3.476759], [9.08288, 2.578999, 3.927269], [7.458815, 0.296733, 4.733928], [8.999051, 2.924441, 15.149951], [7.343301, 0.554519, 15.19056], [9.059208, 5.698879, 13.828199], [7.374746, 3.420771, 13.027837], [9.017758, 1.151519, 12.613244], [7.376347, 6.351472, 11.695096], [9.030821, 4.150055, 10.894097], [7.370215, 1.866792, 10.304392], [9.02469, -0.334626, 9.503392], [7.383278, 4.865328, 8.585244], [9.02629, 2.596075, 8.170651], [7.341829, 0.317967, 7.370289], [9.057735, 5.462327, 6.007928], [7.401985, 3.092405, 6.048538]]}, "relaxed_by_dft_angstrom": {"symbols": ["Ta", "Ta", "Ta", "Ta", "Ta", "Ta", "Ta", "Ta", "Ta", "Ta", "Ta", "Ta", "Ta", "Ta", "Ta", "Ta", "Ta", "Ta", "Ta", "Ta", "Ta", "Ta", "Ta", "Ta", "Ta", "Ta", "Ta", "Ta", "Ta", "Ta", "Ta", "Ta", "Ta", "Ta", "Ta", "Ta", "Ta", "Ta", "Ta", "Ta", "Ta", "Ta", "Ta", "Ta", "Ta", "Ta", "Ta", "Ta", "Ta", "Ta", "Ta", "Ta", "Ta", "Ta", "Ta", "Ta", "Ta", "Ta", "Ta", "Ta", "Ta", "Ta", "Ta", "Ta", "Ta", "Ta", "Ta", "Ta", "Ta", "Ta", "Ta", "Ta", "Ta", "Ta", "Ta", "Ta", "Ta", "Ta", "Ta", "Ta", "Ta", "Ta", "Ta", "Ta"], "cell": [[9.9156, 0.0, 0.0], [0.0, 7.390652, 0.0], [-0.110173, -1.354953, 21.16825]], "positions": [[2.364726, 5.75536, 16.463257], [0.719216, 3.47511, 17.212908], [2.372584, 1.212873, 17.732911], [0.716067, -0.950375, 18.573926], [2.365039, 4.183487, 19.363281], [0.711628, 1.952813, 20.061091], [2.363083, -0.239271, 20.784407], [0.817154, 6.256117, 0.414081], [2.468608, 4.064034, 1.137398], [0.815198, 1.833359, 1.835207], [2.464169, 6.967221, 2.624562], [0.807653, 4.803973, 3.465577], [2.461021, 2.541736, 3.985581], [0.815511, 0.261486, 4.735232], [2.391079, 2.833322, 15.153283], [0.73687, 0.506057, 15.173899], [2.424393, 5.732761, 13.83112], [0.758031, 3.450797, 13.090516], [2.407962, 1.176406, 12.5863], [0.762352, 6.370511, 11.702015], [2.417459, 4.134384, 10.928939], [0.762777, 1.882463, 10.269549], [2.417885, -0.353665, 9.496474], [0.772275, 4.84044, 8.612188], [2.422205, 2.56605, 8.107973], [0.755844, 0.284086, 7.367368], [2.443366, 5.51079, 6.024589], [0.789157, 3.183525, 6.045205], [5.669926, 5.75536, 16.463257], [4.024416, 3.47511, 17.212908], [5.677784, 1.212873, 17.732911], [4.021267, -0.950375, 18.573926], [5.670239, 4.183487, 19.363281], [4.016828, 1.952813, 20.061091], [5.668283, -0.239271, 20.784407], [4.122354, 6.256117, 0.414081], [5.773808, 4.064034, 1.137398], [4.120398, 1.833359, 1.835207], [5.769369, 6.967221, 2.624562], [4.112853, 4.803973, 3.465577], [5.766221, 2.541736, 3.985581], [4.120711, 0.261486, 4.735232], [5.696279, 2.833322, 15.153283], [4.04207, 0.506057, 15.173899], [5.729593, 5.732761, 13.83112], [4.063231, 3.450797, 13.090516], [5.713162, 1.176406, 12.5863], [4.067552, 6.370511, 11.702015], [5.722659, 4.134384, 10.928939], [4.067977, 1.882463, 10.269549], [5.723085, -0.353665, 9.496474], [4.077475, 4.84044, 8.612188], [5.727405, 2.56605, 8.107973], [4.061044, 0.284086, 7.367368], [5.748566, 5.51079, 6.024589], [4.094357, 3.183525, 6.045205], [8.975126, 5.75536, 16.463257], [7.329616, 3.47511, 17.212908], [8.982984, 1.212873, 17.732911], [7.326467, -0.950375, 18.573926], [8.975439, 4.183487, 19.363281], [7.322028, 1.952813, 20.061091], [8.973483, -0.239271, 20.784407], [7.427554, 6.256117, 0.414081], [9.079008, 4.064034, 1.137398], [7.425598, 1.833359, 1.835207], [9.074569, 6.967221, 2.624562], [7.418053, 4.803973, 3.465577], [9.071421, 2.541736, 3.985581], [7.425911, 0.261486, 4.735232], [9.001479, 2.833322, 15.153283], [7.34727, 0.506057, 15.173899], [9.034793, 5.732761, 13.83112], [7.368431, 3.450797, 13.090516], [9.018362, 1.176406, 12.5863], [7.372752, 6.370511, 11.702015], [9.027859, 4.134384, 10.928939], [7.373177, 1.882463, 10.269549], [9.028285, -0.353665, 9.496474], [7.382675, 4.84044, 8.612188], [9.032605, 2.56605, 8.107973], [7.366244, 0.284086, 7.367368], [9.053766, 5.51079, 6.024589], [7.399557, 3.183525, 6.045205]]}}, {"cell": "Σ5(210) tilt boundary with one Hf", "site": "in place of one Ta, 0.0 Å from site 1, 16 neighbours at 2.93–3.77 Å and the next at 4.88", "energy_from_the_grain_eV": -0.661, "k_mesh": [3, 5, 2], "energy_eV": -841097.7519358562, "stress_GPa": [[0.3898, 0.0017, -0.2072], [0.0017, 0.5949, 0.3491], [-0.2072, 0.3491, 0.5408]], "total_site_moment_bohr_magnetons": 0.0, "start_made_by": "relaxation in the learned potential PET-OMat", "start_angstrom": {"symbols": ["Ta", "Ta", "Ta", "Ta", "Ta", "Ta", "Ta", "Ta", "Ta", "Ta", "Ta", "Ta", "Ta", "Ta", "Ta", "Ta", "Ta", "Ta", "Ta", "Ta", "Ta", "Ta", "Ta", "Ta", "Ta", "Ta", "Ta", "Ta", "Ta", "Ta", "Ta", "Ta", "Ta", "Ta", "Ta", "Ta", "Ta", "Ta", "Ta", "Ta", "Ta", "Ta", "Ta", "Hf", "Ta", "Ta", "Ta", "Ta", "Ta", "Ta", "Ta", "Ta", "Ta", "Ta", "Ta", "Ta", "Ta", "Ta", "Ta", "Ta", "Ta", "Ta", "Ta", "Ta", "Ta", "Ta", "Ta", "Ta", "Ta", "Ta", "Ta", "Ta", "Ta", "Ta", "Ta", "Ta", "Ta", "Ta", "Ta", "Ta", "Ta", "Ta", "Ta", "Ta"], "cell": [[9.9156, 0.0, 0.0], [0.0, 7.390652, 0.0], [-0.110173, -1.354953, 21.16825]], "positions": [[2.337008, 5.733236, 16.476306], [0.711847, 3.465273, 17.230009], [2.359311, 1.211603, 17.76376], [0.7148, -0.957396, 18.592979], [2.36358, 4.176433, 19.377985], [0.70724, 1.949884, 20.08232], [2.361005, -0.243614, 20.797358], [0.815313, 6.252633, 0.427867], [2.467026, 4.061738, 1.149776], [0.811121, 1.829603, 1.848605], [2.460005, 6.964971, 2.634848], [0.806192, 4.803408, 3.47379], [2.457242, 2.540751, 3.993628], [0.801837, 0.264972, 4.738682], [2.367701, 2.868686, 15.159352], [0.752225, 0.512926, 15.168177], [2.405219, 5.713046, 13.820172], [0.755389, 3.44901, 13.085009], [2.397747, 1.187604, 12.558158], [0.767884, 6.375336, 11.693527], [2.424984, 4.138979, 10.930166], [0.768417, 1.889837, 10.256642], [2.427989, -0.348909, 9.49513], [0.77952, 4.845815, 8.61349], [2.432889, 2.573147, 8.105389], [0.777152, 0.291301, 7.367486], [2.446107, 5.519528, 6.030497], [0.793482, 3.196996, 6.049126], [5.699159, 5.730645, 16.488935], [4.024963, 3.462919, 17.224546], [5.692105, 1.211937, 17.766605], [4.017882, -0.955219, 18.583724], [5.668638, 4.177344, 19.378253], [4.01537, 1.947859, 20.075815], [5.664742, -0.243343, 20.798003], [4.119554, 6.253471, 0.426112], [5.770548, 4.061816, 1.149897], [4.115879, 1.829883, 1.847521], [5.764234, 6.964972, 2.635275], [4.111095, 4.803615, 3.473307], [5.761729, 2.540831, 3.993611], [4.106556, 0.265079, 4.739834], [5.726967, 2.869829, 15.164142], [4.048951, 0.477018, 15.153835], [5.764836, 5.71833, 13.83167], [4.070475, 3.445067, 13.092672], [5.736727, 1.187428, 12.559779], [4.076563, 6.380202, 11.712648], [5.729454, 4.138597, 10.930073], [4.076368, 1.889186, 10.263721], [5.731255, -0.348696, 9.496266], [4.083745, 4.846006, 8.616002], [5.736476, 2.572748, 8.105652], [4.081135, 0.290193, 7.370236], [5.750278, 5.51946, 6.028656], [4.097255, 3.194926, 6.049904], [8.971361, 5.755279, 16.47097], [7.3402, 3.465468, 17.231343], [8.984494, 1.204016, 17.745721], [7.327151, -0.957155, 18.596524], [8.974579, 4.179699, 19.382623], [7.323877, 1.950465, 20.083682], [8.971281, -0.244234, 20.800266], [7.424101, 6.252558, 0.428714], [9.076814, 4.061235, 1.152581], [7.42077, 1.829584, 1.848668], [9.070038, 6.964592, 2.636489], [7.415934, 4.803518, 3.473509], [9.067257, 2.540944, 3.994806], [7.41152, 0.265027, 4.738943], [9.005192, 2.841054, 15.160804], [7.341057, 0.513654, 15.166183], [9.046024, 5.737844, 13.832695], [7.382747, 3.449111, 13.086292], [9.024155, 1.178312, 12.581173], [7.380596, 6.375454, 11.696407], [9.034464, 4.14055, 10.924599], [7.38489, 1.889833, 10.257473], [9.036945, -0.349931, 9.489886], [7.387258, 4.846024, 8.613203], [9.042323, 2.572841, 8.101408], [7.384914, 0.291163, 7.367794], [9.055841, 5.520476, 6.029673], [7.400459, 3.196925, 6.049056]]}, "relaxed_by_dft_angstrom": {"symbols": ["Ta", "Ta", "Ta", "Ta", "Ta", "Ta", "Ta", "Ta", "Ta", "Ta", "Ta", "Ta", "Ta", "Ta", "Ta", "Ta", "Ta", "Ta", "Ta", "Ta", "Ta", "Ta", "Ta", "Ta", "Ta", "Ta", "Ta", "Ta", "Ta", "Ta", "Ta", "Ta", "Ta", "Ta", "Ta", "Ta", "Ta", "Ta", "Ta", "Ta", "Ta", "Ta", "Ta", "Hf", "Ta", "Ta", "Ta", "Ta", "Ta", "Ta", "Ta", "Ta", "Ta", "Ta", "Ta", "Ta", "Ta", "Ta", "Ta", "Ta", "Ta", "Ta", "Ta", "Ta", "Ta", "Ta", "Ta", "Ta", "Ta", "Ta", "Ta", "Ta", "Ta", "Ta", "Ta", "Ta", "Ta", "Ta", "Ta", "Ta", "Ta", "Ta", "Ta", "Ta"], "cell": [[9.9156, 0.0, 0.0], [0.0, 7.390652, 0.0], [-0.110173, -1.354953, 21.16825]], "positions": [[2.333934, 5.735034, 16.481194], [0.712294, 3.460113, 17.245087], [2.369847, 1.211462, 17.756579], [0.717131, -0.962124, 18.593235], [2.371749, 4.17551, 19.379476], [0.712652, 1.945308, 20.081865], [2.367207, -0.245901, 20.795403], [0.819829, 6.251988, 0.427826], [2.471818, 4.063704, 1.149235], [0.816013, 1.832436, 1.844843], [2.464718, 6.970255, 2.632738], [0.808053, 4.808323, 3.475262], [2.460644, 2.545318, 3.991125], [0.814643, 0.269865, 4.740553], [2.344807, 2.891374, 15.161412], [0.755174, 0.516806, 15.153278], [2.385029, 5.719432, 13.822107], [0.747715, 3.44263, 13.072973], [2.40311, 1.189002, 12.562303], [0.760667, 6.372458, 11.697235], [2.423344, 4.13344, 10.932974], [0.764156, 1.884617, 10.25308], [2.422629, -0.354494, 9.496246], [0.775004, 4.840293, 8.616421], [2.428883, 2.572265, 8.104879], [0.769865, 0.290902, 7.369426], [2.444811, 5.515638, 6.042147], [0.793215, 3.194089, 6.046467], [5.713137, 5.731232, 16.483266], [4.028648, 3.463748, 17.220211], [5.687151, 1.211907, 17.759639], [4.023686, -0.96129, 18.57688], [5.66931, 4.175703, 19.379537], [4.01919, 1.947093, 20.073773], [5.66847, -0.24604, 20.795198], [4.124144, 6.254466, 0.42463], [5.773634, 4.063774, 1.149288], [4.1212, 1.832097, 1.843788], [5.770443, 6.970504, 2.632245], [4.113541, 4.809041, 3.474989], [5.765816, 2.54529, 3.990691], [4.119119, 0.268596, 4.741287], [5.747628, 2.891516, 15.161758], [4.046421, 0.502686, 15.161514], [5.755258, 5.724416, 13.823924], [4.063781, 3.446023, 13.10049], [5.724465, 1.188856, 12.565695], [4.069496, 6.372918, 11.713882], [5.719587, 4.133173, 10.933152], [4.072122, 1.885725, 10.260823], [5.726566, -0.354736, 9.495565], [4.079592, 4.838738, 8.620859], [5.730816, 2.572274, 8.10543], [4.072645, 0.288892, 7.371556], [5.748535, 5.516324, 6.044358], [4.096708, 3.189389, 6.04543], [8.978695, 5.748703, 16.47231], [7.345965, 3.457341, 17.246393], [8.987745, 1.203872, 17.750779], [7.331924, -0.961331, 18.591908], [8.978955, 4.177296, 19.384512], [7.326443, 1.945774, 20.082485], [8.975426, -0.24642, 20.797481], [7.428825, 6.25176, 0.42789], [9.080711, 4.061432, 1.152168], [7.426739, 1.832509, 1.844458], [9.075408, 6.969224, 2.634502], [7.418755, 4.808503, 3.47523], [9.070769, 2.545806, 3.994745], [7.423127, 0.269617, 4.740408], [9.004762, 2.849416, 15.159474], [7.33726, 0.517476, 15.169407], [9.030429, 5.734749, 13.831175], [7.379219, 3.445411, 13.075212], [9.019783, 1.181543, 12.570295], [7.376684, 6.371624, 11.69581], [9.028501, 4.134164, 10.927306], [7.379489, 1.884158, 10.253744], [9.032572, -0.354969, 9.492005], [7.384393, 4.840366, 8.61688], [9.037439, 2.570565, 8.100022], [7.376008, 0.291282, 7.369208], [9.054486, 5.517082, 6.040856], [7.398854, 3.194197, 6.046523]]}}, {"cell": "Σ5(210) tilt boundary with one Hf", "site": "in place of one Ta, 0.2 Å from site 3, with like sites only 2.63 Å apart, 12 neighbours at 2.70–3.39 Å and the next at 4.13", "energy_from_the_grain_eV": -0.465, "k_mesh": [3, 5, 2], "energy_eV": -841097.5516007319, "stress_GPa": [[0.444, 0.0019, -0.2047], [0.0019, 0.6545, 0.0419], [-0.2047, 0.0419, 0.3745]], "total_site_moment_bohr_magnetons": 0.0, "start_made_by": "relaxation in the learned potential PET-OMat", "start_angstrom": {"symbols": ["Ta", "Ta", "Ta", "Ta", "Ta", "Ta", "Ta", "Ta", "Ta", "Ta", "Ta", "Ta", "Ta", "Ta", "Ta", "Ta", "Ta", "Ta", "Ta", "Ta", "Ta", "Ta", "Ta", "Ta", "Ta", "Hf", "Ta", "Ta", "Ta", "Ta", "Ta", "Ta", "Ta", "Ta", "Ta", "Ta", "Ta", "Ta", "Ta", "Ta", "Ta", "Ta", "Ta", "Ta", "Ta", "Ta", "Ta", "Ta", "Ta", "Ta", "Ta", "Ta", "Ta", "Ta", "Ta", "Ta", "Ta", "Ta", "Ta", "Ta", "Ta", "Ta", "Ta", "Ta", "Ta", "Ta", "Ta", "Ta", "Ta", "Ta", "Ta", "Ta", "Ta", "Ta", "Ta", "Ta", "Ta", "Ta", "Ta", "Ta", "Ta", "Ta", "Ta", "Ta"], "cell": [[9.9156, 0.0, 0.0], [0.0, 7.390652, 0.0], [-0.110173, -1.354953, 21.16825]], "positions": [[2.352633, 5.750497, 16.474695], [0.717017, 3.460246, 17.218534], [2.372641, 1.194013, 17.734213], [0.711896, -0.973796, 18.585135], [2.360999, 4.155864, 19.367937], [0.709089, 1.921643, 20.061111], [2.361263, -0.267341, 20.788446], [0.813613, 6.21965, 0.40416], [2.469138, 4.025337, 1.130114], [0.81134, 1.796872, 1.839802], [2.471985, 6.926028, 2.606665], [0.807398, 4.759567, 3.439429], [2.453956, 2.50472, 4.000726], [0.798849, 0.215249, 4.623598], [2.396928, 2.83754, 15.16569], [0.742753, 0.511455, 15.150848], [2.436432, 5.748484, 13.850276], [0.768603, 3.479445, 13.10874], [2.41572, 1.211191, 12.595397], [0.772168, 6.413344, 11.73401], [2.427589, 4.182704, 10.941691], [0.775287, 1.934251, 10.28655], [2.431357, -0.300318, 9.543668], [0.782156, 4.901722, 8.631563], [2.440417, 2.62059, 8.131804], [0.763382, 0.330347, 7.30284], [2.467279, 5.500782, 5.953502], [0.790337, 3.267855, 6.050612], [5.657804, 5.750067, 16.474884], [4.022328, 3.460791, 17.22142], [5.677541, 1.194052, 17.734625], [4.018051, -0.973708, 18.587727], [5.666238, 4.156279, 19.369981], [4.016062, 1.923385, 20.063083], [5.664564, -0.267437, 20.795817], [4.122781, 6.224858, 0.415977], [5.770963, 4.028675, 1.143039], [4.116711, 1.803507, 1.84815], [5.764299, 6.93242, 2.636359], [4.116457, 4.761749, 3.464124], [5.764835, 2.503399, 4.007628], [4.097007, 0.236587, 4.748416], [5.700195, 2.838741, 15.166172], [4.047975, 0.51059, 15.151038], [5.741858, 5.748299, 13.848495], [4.073181, 3.479421, 13.10584], [5.721362, 1.212113, 12.59745], [4.076852, 6.411937, 11.736179], [5.732623, 4.180367, 10.943811], [4.079874, 1.929008, 10.289199], [5.732868, -0.309032, 9.538146], [4.083121, 4.890162, 8.617244], [5.74091, 2.60867, 8.129304], [4.100486, 0.303639, 7.403056], [5.753447, 5.499605, 5.988253], [4.097834, 3.178011, 6.06324], [8.961465, 5.750092, 16.475308], [7.327208, 3.460348, 17.221418], [8.982452, 1.193582, 17.73368], [7.32131, -0.974263, 18.588587], [8.971246, 4.155527, 19.367961], [7.317611, 1.923067, 20.062837], [8.968875, -0.267513, 20.788456], [7.420431, 6.224732, 0.415783], [9.073223, 4.025231, 1.129696], [7.419783, 1.802481, 1.847421], [9.058588, 6.925409, 2.607021], [7.413408, 4.761636, 3.463274], [9.073155, 2.500912, 3.997119], [7.414178, 0.233415, 4.7468], [9.004085, 2.837167, 15.165835], [7.352996, 0.510487, 15.146805], [9.049548, 5.747755, 13.851237], [7.379139, 3.47921, 13.10618], [9.028998, 1.211357, 12.596044], [7.382938, 6.413155, 11.738057], [9.038622, 4.183797, 10.941971], [7.380279, 1.929745, 10.293164], [9.032748, -0.298667, 9.548647], [7.395476, 4.895817, 8.616554], [9.039963, 2.626341, 8.143969], [7.353975, 0.310601, 7.400881], [9.0374, 5.496425, 5.948554], [7.419882, 3.171278, 6.064712]]}, "relaxed_by_dft_angstrom": {"symbols": ["Ta", "Ta", "Ta", "Ta", "Ta", "Ta", "Ta", "Ta", "Ta", "Ta", "Ta", "Ta", "Ta", "Ta", "Ta", "Ta", "Ta", "Ta", "Ta", "Ta", "Ta", "Ta", "Ta", "Ta", "Ta", "Hf", "Ta", "Ta", "Ta", "Ta", "Ta", "Ta", "Ta", "Ta", "Ta", "Ta", "Ta", "Ta", "Ta", "Ta", "Ta", "Ta", "Ta", "Ta", "Ta", "Ta", "Ta", "Ta", "Ta", "Ta", "Ta", "Ta", "Ta", "Ta", "Ta", "Ta", "Ta", "Ta", "Ta", "Ta", "Ta", "Ta", "Ta", "Ta", "Ta", "Ta", "Ta", "Ta", "Ta", "Ta", "Ta", "Ta", "Ta", "Ta", "Ta", "Ta", "Ta", "Ta", "Ta", "Ta", "Ta", "Ta", "Ta", "Ta"], "cell": [[9.9156, 0.0, 0.0], [0.0, 7.390652, 0.0], [-0.110173, -1.354953, 21.16825]], "positions": [[2.369425, 5.707094, 16.449853], [0.723478, 3.427731, 17.229939], [2.376368, 1.168089, 17.737158], [0.719132, -0.996132, 18.566624], [2.367192, 4.142158, 19.365463], [0.714057, 1.90441, 20.061809], [2.367736, -0.288803, 20.780787], [0.819366, 6.193415, 0.385699], [2.473355, 4.004249, 1.136497], [0.81627, 1.783644, 1.836752], [2.490587, 6.905413, 2.575923], [0.808967, 4.727498, 3.444945], [2.447007, 2.465111, 4.014997], [0.808605, 0.101698, 4.584972], [2.392483, 2.835205, 15.171008], [0.7401, 0.509427, 15.185345], [2.416206, 5.786344, 13.823399], [0.758171, 3.513711, 13.122682], [2.41095, 1.239351, 12.595574], [0.763528, 6.440702, 11.707992], [2.419939, 4.206546, 10.958704], [0.767841, 1.95363, 10.287088], [2.427406, -0.270624, 9.514161], [0.774689, 4.940873, 8.634574], [2.445877, 2.68325, 8.157927], [0.770106, 0.421738, 7.265397], [2.479123, 5.507167, 6.027778], [0.792281, 3.28438, 6.077857], [5.674374, 5.711619, 16.455631], [4.029187, 3.428983, 17.232114], [5.68154, 1.169785, 17.739609], [4.024507, -0.993911, 18.571195], [5.673057, 4.143304, 19.371827], [4.020239, 1.904391, 20.065569], [5.670662, -0.28712, 20.784683], [4.131249, 6.20458, 0.406329], [5.775468, 4.009145, 1.145282], [4.123646, 1.786995, 1.84288], [5.77044, 6.914869, 2.621549], [4.120231, 4.739064, 3.472803], [5.765075, 2.480478, 4.00821], [4.106043, 0.20503, 4.725091], [5.698204, 2.840113, 15.171175], [4.045787, 0.511324, 15.181996], [5.722154, 5.782938, 13.827717], [4.061702, 3.51152, 13.123087], [5.715814, 1.240319, 12.597597], [4.070012, 6.439813, 11.71738], [5.723837, 4.201761, 10.960364], [4.072995, 1.955069, 10.298038], [5.727967, -0.275765, 9.519633], [4.083557, 4.928786, 8.632694], [5.734205, 2.664004, 8.150931], [4.102347, 0.363425, 7.375895], [5.750478, 5.49846, 6.033904], [4.09068, 3.165384, 6.062522], [8.978281, 5.707734, 16.45003], [7.33335, 3.428947, 17.231972], [8.985464, 1.167731, 17.736885], [7.329444, -0.994619, 18.572519], [8.979637, 4.141896, 19.365883], [7.323788, 1.904345, 20.065522], [8.973761, -0.289216, 20.781272], [7.423307, 6.204477, 0.406332], [9.077944, 4.004042, 1.136673], [7.42368, 1.787291, 1.843099], [9.049818, 6.905595, 2.57688], [7.412385, 4.739132, 3.47345], [9.083316, 2.466978, 4.013615], [7.429155, 0.205468, 4.726547], [9.004832, 2.836108, 15.170878], [7.350672, 0.512356, 15.177249], [9.028491, 5.786753, 13.823506], [7.369766, 3.511625, 13.123229], [9.02113, 1.239778, 12.595524], [7.372352, 6.439778, 11.717901], [9.027975, 4.205947, 10.95856], [7.377834, 1.954811, 10.298841], [9.027611, -0.271187, 9.514985], [7.381779, 4.927818, 8.632965], [9.023244, 2.681601, 8.159574], [7.353394, 0.360699, 7.375602], [9.020977, 5.503506, 6.029187], [7.410349, 3.162187, 6.063092]]}}, {"cell": "Σ5(210) tilt boundary with one Hf", "site": "in place of one Ta, 0.1 Å from site 5, 14 neighbours at 2.91–3.52 Å and the next at 4.45", "energy_from_the_grain_eV": -0.437, "k_mesh": [3, 5, 2], "energy_eV": -841097.5267116629, "stress_GPa": [[0.4647, 0.0081, -0.2033], [0.0081, 0.5315, 0.435], [-0.2033, 0.435, 0.484]], "total_site_moment_bohr_magnetons": 0.0, "start_made_by": "relaxation in the learned potential PET-OMat", "start_angstrom": {"symbols": ["Ta", "Ta", "Ta", "Ta", "Ta", "Ta", "Ta", "Ta", "Ta", "Ta", "Ta", "Ta", "Ta", "Ta", "Ta", "Ta", "Ta", "Ta", "Ta", "Ta", "Ta", "Ta", "Ta", "Ta", "Ta", "Ta", "Ta", "Ta", "Ta", "Ta", "Ta", "Ta", "Ta", "Ta", "Ta", "Ta", "Ta", "Ta", "Ta", "Ta", "Ta", "Ta", "Ta", "Ta", "Ta", "Ta", "Ta", "Ta", "Ta", "Ta", "Ta", "Ta", "Ta", "Ta", "Ta", "Ta", "Ta", "Ta", "Ta", "Ta", "Ta", "Ta", "Ta", "Ta", "Ta", "Ta", "Ta", "Ta", "Ta", "Ta", "Ta", "Ta", "Ta", "Ta", "Hf", "Ta", "Ta", "Ta", "Ta", "Ta", "Ta", "Ta", "Ta", "Ta"], "cell": [[9.9156, 0.0, 0.0], [0.0, 7.390652, 0.0], [-0.110173, -1.354953, 21.16825]], "positions": [[2.367963, 5.766563, 16.465619], [0.718119, 3.48388, 17.224629], [2.374248, 1.228325, 17.755394], [0.71293, -0.937177, 18.579733], [2.363306, 4.195546, 19.370232], [0.710128, 1.966361, 20.080483], [2.358539, -0.23071, 20.793336], [0.813583, 6.265359, 0.418712], [2.465766, 4.073298, 1.146022], [0.810649, 1.840511, 1.842354], [2.45903, 6.973388, 2.624646], [0.805753, 4.809474, 3.471542], [2.455736, 2.545134, 3.989059], [0.802391, 0.264024, 4.729146], [2.379208, 2.845276, 15.152435], [0.743062, 0.494425, 15.339941], [2.431145, 5.768846, 13.825322], [0.782664, 3.484467, 13.076901], [2.413463, 1.168901, 12.590919], [0.785116, 6.316403, 11.651167], [2.438293, 4.104532, 10.922139], [0.795182, 1.851969, 10.263436], [2.432753, -0.374578, 9.468238], [0.782889, 4.821238, 8.608816], [2.433827, 2.551684, 8.094971], [0.778243, 0.279668, 7.356157], [2.445141, 5.512697, 6.042264], [0.787374, 3.188591, 6.044894], [5.656342, 5.772286, 16.462704], [4.023399, 3.487443, 17.205044], [5.670357, 1.230355, 17.757711], [4.017916, -0.939499, 18.583343], [5.664263, 4.19573, 19.370582], [4.013177, 1.966597, 20.074712], [5.663882, -0.23051, 20.793556], [4.118245, 6.264951, 0.417862], [5.769288, 4.073213, 1.146399], [4.114974, 1.840242, 1.842832], [5.763963, 6.973232, 2.625093], [4.110739, 4.808574, 3.470936], [5.76242, 2.544925, 3.99015], [4.105718, 0.264468, 4.728231], [5.715598, 2.85312, 15.15433], [4.042539, 0.529181, 15.214053], [5.760187, 5.78182, 13.823412], [4.073861, 3.465068, 13.098895], [5.723094, 1.173224, 12.591637], [4.078117, 6.358417, 11.683263], [5.721729, 4.104074, 10.922407], [4.078828, 1.858455, 10.268221], [5.729954, -0.374207, 9.467927], [4.084861, 4.821971, 8.610114], [5.739213, 2.551711, 8.094822], [4.085462, 0.279878, 7.354635], [5.751184, 5.511832, 6.040541], [4.097362, 3.191123, 6.043596], [8.966588, 5.761675, 16.466437], [7.32778, 3.483094, 17.22453], [8.980429, 1.226299, 17.778624], [7.320864, -0.936133, 18.580421], [8.971839, 4.196034, 19.37654], [7.316699, 1.966964, 20.080846], [8.969221, -0.23161, 20.79501], [7.422591, 6.265352, 0.418879], [9.075292, 4.07443, 1.148048], [7.419088, 1.840436, 1.842829], [9.069385, 6.973266, 2.625175], [7.415008, 4.809322, 3.471504], [9.06704, 2.544593, 3.98609], [7.411533, 0.264229, 4.729179], [9.007747, 2.841129, 15.16746], [7.332791, 0.507347, 15.341156], [9.057489, 5.721104, 13.81825], [7.36522, 3.490174, 13.080467], [9.02142, 1.123024, 12.667554], [7.372157, 6.315325, 11.648955], [9.037884, 4.092256, 10.915193], [7.361489, 1.852378, 10.263237], [9.039681, -0.376396, 9.468872], [7.386948, 4.821266, 8.609075], [9.044265, 2.54939, 8.10968], [7.390033, 0.278834, 7.356121], [9.05609, 5.51534, 6.036917], [7.409681, 3.188336, 6.04579]]}, "relaxed_by_dft_angstrom": {"symbols": ["Ta", "Ta", "Ta", "Ta", "Ta", "Ta", "Ta", "Ta", "Ta", "Ta", "Ta", "Ta", "Ta", "Ta", "Ta", "Ta", "Ta", "Ta", "Ta", "Ta", "Ta", "Ta", "Ta", "Ta", "Ta", "Ta", "Ta", "Ta", "Ta", "Ta", "Ta", "Ta", "Ta", "Ta", "Ta", "Ta", "Ta", "Ta", "Ta", "Ta", "Ta", "Ta", "Ta", "Ta", "Ta", "Ta", "Ta", "Ta", "Ta", "Ta", "Ta", "Ta", "Ta", "Ta", "Ta", "Ta", "Ta", "Ta", "Ta", "Ta", "Ta", "Ta", "Ta", "Ta", "Ta", "Ta", "Ta", "Ta", "Ta", "Ta", "Ta", "Ta", "Ta", "Ta", "Hf", "Ta", "Ta", "Ta", "Ta", "Ta", "Ta", "Ta", "Ta", "Ta"], "cell": [[9.9156, 0.0, 0.0], [0.0, 7.390652, 0.0], [-0.110173, -1.354953, 21.16825]], "positions": [[2.379641, 5.720968, 16.451104], [0.722673, 3.442529, 17.235821], [2.37401, 1.196377, 17.752591], [0.719464, -0.961871, 18.577437], [2.368223, 4.184338, 19.373258], [0.712481, 1.951476, 20.077375], [2.363288, -0.242716, 20.789741], [0.818683, 6.258387, 0.420038], [2.468098, 4.066499, 1.146741], [0.815781, 1.83878, 1.840226], [2.4645, 6.975096, 2.625125], [0.806815, 4.811607, 3.472422], [2.457583, 2.547442, 3.989012], [0.814454, 0.266787, 4.733318], [2.380963, 2.837288, 15.15342], [0.745338, 0.492764, 15.301922], [2.403624, 5.7868, 13.811132], [0.781001, 3.500054, 13.09666], [2.42374, 1.20203, 12.579639], [0.782794, 6.345199, 11.663227], [2.430857, 4.12537, 10.930288], [0.790552, 1.876558, 10.253132], [2.429863, -0.357233, 9.472513], [0.783889, 4.836299, 8.619468], [2.431614, 2.572315, 8.093423], [0.761853, 0.298402, 7.358244], [2.44294, 5.514474, 6.05706], [0.782042, 3.186087, 6.044166], [5.666016, 5.720654, 16.449819], [4.02741, 3.449722, 17.217168], [5.678589, 1.195849, 17.751487], [4.022482, -0.96538, 18.576254], [5.667891, 4.183675, 19.373397], [4.016365, 1.950198, 20.073019], [5.667459, -0.242791, 20.789142], [4.121811, 6.25631, 0.42077], [5.771761, 4.066334, 1.146898], [4.119228, 1.838694, 1.841536], [5.767842, 6.974991, 2.625316], [4.111808, 4.810345, 3.4708], [5.766337, 2.547594, 3.988947], [4.118791, 0.269677, 4.733826], [5.709703, 2.838112, 15.156539], [4.044558, 0.516959, 15.21013], [5.734804, 5.789364, 13.809725], [4.065076, 3.486985, 13.104094], [5.711074, 1.203282, 12.579211], [4.071611, 6.377713, 11.678029], [5.718838, 4.124695, 10.931244], [4.075922, 1.880477, 10.258244], [5.726825, -0.357018, 9.472179], [4.083408, 4.839206, 8.614183], [5.734621, 2.572543, 8.093423], [4.075807, 0.288382, 7.358643], [5.75136, 5.515075, 6.056722], [4.097272, 3.194358, 6.040045], [8.977329, 5.718869, 16.463323], [7.332804, 3.44107, 17.235875], [8.984372, 1.191412, 17.772279], [7.324313, -0.962826, 18.577052], [8.975579, 4.184854, 19.382435], [7.320412, 1.95132, 20.077597], [8.973014, -0.24358, 20.791376], [7.424738, 6.258215, 0.420332], [9.077872, 4.068421, 1.149139], [7.422755, 1.838676, 1.839943], [9.073986, 6.975692, 2.622253], [7.416999, 4.81156, 3.472412], [9.069831, 2.546214, 3.98236], [7.423127, 0.266754, 4.733048], [9.006528, 2.843417, 15.169782], [7.342229, 0.497437, 15.297975], [9.030248, 5.73494, 13.822046], [7.349011, 3.501484, 13.101562], [9.022863, 1.16193, 12.64892], [7.360216, 6.34476, 11.662176], [9.031451, 4.120316, 10.939113], [7.361066, 1.876706, 10.251839], [9.035985, -0.366714, 9.47282], [7.383027, 4.836248, 8.620139], [9.040657, 2.578485, 8.115516], [7.390396, 0.298741, 7.357927], [9.054904, 5.514453, 6.05576], [7.412279, 3.186263, 6.044064]]}}], "run_times": ["r²SCAN equation of state in the DFT code (1 atoms): 13 s on 16 vCPUs (Intel Xeon).", "vibrations with the learned potential PET-OMat (128 atoms): 99 s on 16 vCPUs (AMD EPYC).", "search for sites, and vibrations, with the learned potential PET-OMat, 4 runs (80 to 128 atoms): 116 to 237 s each on 16 vCPUs (AMD EPYC).", "r²SCAN relaxation, 13 runs (80 to 128 atoms): 41 to 1,395 s each on 16 vCPUs (AMD EPYC, Intel Xeon).", "search for the boundary's structure with the learned potential PET-OMat, 3 runs (80 to 108 atoms): 35 to 61 s each on 16 vCPUs (AMD EPYC)."]}